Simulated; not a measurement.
{"series": "the Ga vacancy in a stack of Al₂O₃ on GaN(0001), by its depth at interface 1, the Ga face, (0001), of GaN under Al₂O₃", "what_changes": "its depth, and with it the local bonds and strain, and the potential of any built-in field, which in a glass is an accident of this small cell", "about": "These values are gathered from the members' own records, and the series may have further members that aren't given here. A pair of members is compared in the methods that have both. The methods disagree on it if two put it in opposite orders, each by more than any stated margin, and it's otherwise too close to tell if one is within that margin. Signs are counted likewise. A percentage is null where the mean size is within the margin. Agreement between methods doesn't show that they're right.", "quantities": [{"quantity": "the level +4/+3, in eV over the valence edge of GaN", "methods_and_checks": ["Plane-wave PAW DFT, with waves that fade out about a cutoff of 510 eV and end at 561, the one k-point (¼, ¼, ¼) and 0.01 eV of Gaussian smearing. The meta-GGA r²SCAN and the screened hybrid HSE06 each relaxed all the atoms, at a fixed lattice. Each cell is a periodic stack of 200 to 350 atoms or so, and a charge's images are corrected for in a model of layered dielectrics. Each charge has the lowest form that a search found near that site with the charge kept at the defect. Where a level lies outside the stack's gap, one of its charges is only metastable, and may lie several eV over a form that gives its carrier to the bands. A layer's band edges are calculated apart, in the same functional on a k-mesh, and lined up by the potential at its inner atoms. They are the bulk material's, and lack a thin layer's confinement, though a monolayer's are those of the lone sheet. A crystal's have r²SCAN's shift from spin–orbit coupling, which nothing else has, and a glass's lie in the tails of its bands. Against 10 measured levels of dangling bonds at Si and SiC under SiO₂, HSE06 was 0.58 eV off on average (28% of the gap). That failed our check, as it did no better between like cases than predicting no change. On Si its +1/0 levels were on average 0.31 eV too low (28%), and its 0/−1 levels 0.13 eV too high (12%). On SiC those of a C adatom over a second-layer C, which may not be the measured centre, were 2.01 eV too high (62%). On the hollow site, which was tried afterwards, its +1/0 level was 0.43 eV too low (13%), and its 0/−1 level 0.92 eV too high (28%). Against 46 measured levels of main-group defects in bulk crystals, placed in the middle of such stacks' channels, HSE06 gave a value for 43, and was 0.13 eV off on average (7% of the gap). That missed our marks, but beat predicting no change between like cases. Against 24 measured levels of transition metals placed likewise, HSE06 was 0.18 eV off on average (13% of the gap). That passed our check. Against 9 measured levels in insulators, which are less surely assigned, HSE06 gave a value for 7, and was 0.54 eV off on average (8% of the insulator's calculated gap), mostly too low. That missed our marks, but beat predicting no change between like cases. Against 36 measured valence offsets at insulators, HSE06 was 0.73 eV off on average (36% of their size), mostly too low. That missed our marks, but beat predicting no change between like cases. HSE06's isotropic hyperfine couplings were a median of 22% from 9 measured ones. That missed our marks, but beat predicting no change between like cases. On Al₂O₃ on GaN(0001): The disorder of so small a cell leaves a built-in field of about 0.9 V/nm in the film, in HSE06, which shifts its levels with depth. The Al₂O₃ has partly ordered, following the crystal, with its O in five planes, so it is no true glass, though its band edges are taken as the glass's."], "members": [{"member": "6.1 Å into the GaN from interface 1, the Ga face, (0001), of GaN under Al₂O₃ (at Ga79, which was bonded to four N)", "note": "In HSE06's charge +4, +3 and +2 a neighbouring N has moved into the vacant site and left its own, which makes another defect. So a level between such a charge and another joins two different defects. In charge +4 the atoms ended in different forms in HSE06 and r²SCAN, so part of their difference is one of structure. A cell of twice the area moves HSE06's energy of charge −3 by +0.19 eV, so the values aren't converged to better than that.", "HSE06": 0.09, "HISS": 0.31, "TASK": -0.67, "r²SCAN": -0.45}, {"member": "3.4 Å into the GaN from interface 1, the Ga face, (0001), of GaN under Al₂O₃ (at Ga110, which was bonded to four N)", "note": "In HSE06's charge +4, +3, +2 and +1 a neighbouring N has moved into the vacant site and left its own, which makes another defect. So a level between such a charge and another joins two different defects. In HSE06 these atoms have left their sites in the clean stack, by up to 2.1 Å: in charge +4, +3 and +2, O151 and O225; in charge +1, N125, O151 and O225. The energies and levels of such a charge include that rearrangement. In charge +1 the atoms ended in different forms in HSE06 and r²SCAN, so part of their difference is one of structure. In HSE06's charge +4, +3, +2 and +1 the stack has rebonded well beyond the defect, and an atom over 5 Å away has moved by over 1 Å. Its energy and levels include that rearrangement. ", "HSE06": 0.1, "HISS": 0.54, "TASK": -0.41, "r²SCAN": -0.4}, {"member": "0.8 Å into the GaN from interface 1, the Ga face, (0001), of GaN under Al₂O₃ (at Ga139, which was bonded to three N and one O)", "note": "In HSE06's charge +4, +3, +2 and +1 a neighbouring N has moved into the vacant site and left its own, which makes another defect. So a level between such a charge and another joins two different defects. In HSE06 these atoms have left their sites in the clean stack, by up to 2.8 Å: in charge +4, O225; in charge +3, +2 and +1, O151 and O225. The energies and levels of such a charge include that rearrangement. In charge −3 the atoms ended in different forms in HSE06 and r²SCAN, so part of their difference is one of structure. In HSE06's charge −2 and −3 the stack has rebonded well beyond the defect, and an atom over 5 Å away has moved by over 1 Å. Its energy and levels include that rearrangement. A cell of twice the area moves HSE06's energy of charge +4 by +0.16 eV, +3 by +0.21 eV and +2 by +0.17 eV, so the values aren't converged to better than that. In a cell of twice the area, charge +1 relaxed to other bonds, which is part of its change there.", "HSE06": 0.08, "HISS": 0.61, "TASK": -0.55, "r²SCAN": -0.5}], "agreement": {"margin": 0.05, "HISS against HSE06": {"on_each_member's_sign": {"agree": 3, "disagree": 0}, "on_each_pair's_order": {"agree": 0, "disagree": 0, "too_close_to_tell": 3}, "mean_difference": 0.397, "mean_absolute_difference_as_percent_of_the_mean_size": 440.7, "mean_absolute_difference_in_changes_between_members_as_percent_of_their_mean_size": null}, "TASK against HSE06": {"on_each_member's_sign": {"agree": 0, "disagree": 3}, "on_each_pair's_order": {"agree": 0, "disagree": 0, "too_close_to_tell": 3}, "mean_difference": -0.633, "mean_absolute_difference_as_percent_of_the_mean_size": 703.7, "mean_absolute_difference_in_changes_between_members_as_percent_of_their_mean_size": null}, "r²SCAN against HSE06": {"on_each_member's_sign": {"agree": 0, "disagree": 3}, "on_each_pair's_order": {"agree": 0, "disagree": 0, "too_close_to_tell": 3}, "mean_difference": -0.54, "mean_absolute_difference_as_percent_of_the_mean_size": 600.0, "mean_absolute_difference_in_changes_between_members_as_percent_of_their_mean_size": null}}}, {"quantity": "the level +3/+2, in eV over the valence edge of GaN", "methods_and_checks": ["Plane-wave PAW DFT, with waves that fade out about a cutoff of 510 eV and end at 561, the one k-point (¼, ¼, ¼) and 0.01 eV of Gaussian smearing. The meta-GGA r²SCAN and the screened hybrid HSE06 each relaxed all the atoms, at a fixed lattice. Each cell is a periodic stack of 200 to 350 atoms or so, and a charge's images are corrected for in a model of layered dielectrics. Each charge has the lowest form that a search found near that site with the charge kept at the defect. Where a level lies outside the stack's gap, one of its charges is only metastable, and may lie several eV over a form that gives its carrier to the bands. A layer's band edges are calculated apart, in the same functional on a k-mesh, and lined up by the potential at its inner atoms. They are the bulk material's, and lack a thin layer's confinement, though a monolayer's are those of the lone sheet. A crystal's have r²SCAN's shift from spin–orbit coupling, which nothing else has, and a glass's lie in the tails of its bands. Against 10 measured levels of dangling bonds at Si and SiC under SiO₂, HSE06 was 0.58 eV off on average (28% of the gap). That failed our check, as it did no better between like cases than predicting no change. On Si its +1/0 levels were on average 0.31 eV too low (28%), and its 0/−1 levels 0.13 eV too high (12%). On SiC those of a C adatom over a second-layer C, which may not be the measured centre, were 2.01 eV too high (62%). On the hollow site, which was tried afterwards, its +1/0 level was 0.43 eV too low (13%), and its 0/−1 level 0.92 eV too high (28%). Against 46 measured levels of main-group defects in bulk crystals, placed in the middle of such stacks' channels, HSE06 gave a value for 43, and was 0.13 eV off on average (7% of the gap). That missed our marks, but beat predicting no change between like cases. Against 24 measured levels of transition metals placed likewise, HSE06 was 0.18 eV off on average (13% of the gap). That passed our check. Against 9 measured levels in insulators, which are less surely assigned, HSE06 gave a value for 7, and was 0.54 eV off on average (8% of the insulator's calculated gap), mostly too low. That missed our marks, but beat predicting no change between like cases. Against 36 measured valence offsets at insulators, HSE06 was 0.73 eV off on average (36% of their size), mostly too low. That missed our marks, but beat predicting no change between like cases. HSE06's isotropic hyperfine couplings were a median of 22% from 9 measured ones. That missed our marks, but beat predicting no change between like cases. On Al₂O₃ on GaN(0001): The disorder of so small a cell leaves a built-in field of about 0.9 V/nm in the film, in HSE06, which shifts its levels with depth. The Al₂O₃ has partly ordered, following the crystal, with its O in five planes, so it is no true glass, though its band edges are taken as the glass's."], "members": [{"member": "6.1 Å into the GaN from interface 1, the Ga face, (0001), of GaN under Al₂O₃ (at Ga79, which was bonded to four N)", "note": "In HSE06 these two charges are never the lowest together. In HSE06's charge +4, +3 and +2 a neighbouring N has moved into the vacant site and left its own, which makes another defect. So a level between such a charge and another joins two different defects. In charge +4 the atoms ended in different forms in HSE06 and r²SCAN, so part of their difference is one of structure. A cell of twice the area moves HSE06's energy of charge −3 by +0.19 eV, so the values aren't converged to better than that.", "HSE06": 0.93, "HISS": 1.5, "TASK": 0.53, "r²SCAN": 0.37}, {"member": "3.4 Å into the GaN from interface 1, the Ga face, (0001), of GaN under Al₂O₃ (at Ga110, which was bonded to four N)", "note": "In HSE06's charge +4, +3, +2 and +1 a neighbouring N has moved into the vacant site and left its own, which makes another defect. So a level between such a charge and another joins two different defects. In HSE06 these atoms have left their sites in the clean stack, by up to 2.1 Å: in charge +4, +3 and +2, O151 and O225; in charge +1, N125, O151 and O225. The energies and levels of such a charge include that rearrangement. In charge +1 the atoms ended in different forms in HSE06 and r²SCAN, so part of their difference is one of structure. In HSE06's charge +4, +3, +2 and +1 the stack has rebonded well beyond the defect, and an atom over 5 Å away has moved by over 1 Å. Its energy and levels include that rearrangement. ", "HSE06": 1.16, "HISS": 1.33, "TASK": 0.74, "r²SCAN": 0.69}, {"member": "0.8 Å into the GaN from interface 1, the Ga face, (0001), of GaN under Al₂O₃ (at Ga139, which was bonded to three N and one O)", "note": "In HSE06's charge +4, +3, +2 and +1 a neighbouring N has moved into the vacant site and left its own, which makes another defect. So a level between such a charge and another joins two different defects. In HSE06 these atoms have left their sites in the clean stack, by up to 2.8 Å: in charge +4, O225; in charge +3, +2 and +1, O151 and O225. The energies and levels of such a charge include that rearrangement. In charge −3 the atoms ended in different forms in HSE06 and r²SCAN, so part of their difference is one of structure. In HSE06's charge −2 and −3 the stack has rebonded well beyond the defect, and an atom over 5 Å away has moved by over 1 Å. Its energy and levels include that rearrangement. A cell of twice the area moves HSE06's energy of charge +4 by +0.16 eV, +3 by +0.21 eV and +2 by +0.17 eV, so the values aren't converged to better than that. In a cell of twice the area, charge +1 relaxed to other bonds, which is part of its change there.", "HSE06": 1.47, "HISS": 1.82, "TASK": 1.03, "r²SCAN": 0.88}], "agreement": {"margin": 0.05, "HISS against HSE06": {"on_each_member's_sign": {"agree": 3, "disagree": 0}, "on_each_pair's_order": {"agree": 2, "disagree": 1}, "mean_difference": 0.363, "mean_absolute_difference_as_percent_of_the_mean_size": 30.6, "mean_absolute_difference_in_changes_between_members_as_percent_of_their_mean_size": 74.1}, "TASK against HSE06": {"on_each_member's_sign": {"agree": 3, "disagree": 0}, "on_each_pair's_order": {"agree": 3, "disagree": 0}, "mean_difference": -0.42, "mean_absolute_difference_as_percent_of_the_mean_size": 35.4, "mean_absolute_difference_in_changes_between_members_as_percent_of_their_mean_size": 7.4}, "r²SCAN against HSE06": {"on_each_member's_sign": {"agree": 3, "disagree": 0}, "on_each_pair's_order": {"agree": 3, "disagree": 0}, "mean_difference": -0.54, "mean_absolute_difference_as_percent_of_the_mean_size": 45.5, "mean_absolute_difference_in_changes_between_members_as_percent_of_their_mean_size": 22.2}}}, {"quantity": "the level +2/+1, in eV over the valence edge of GaN", "methods_and_checks": ["Plane-wave PAW DFT, with waves that fade out about a cutoff of 510 eV and end at 561, the one k-point (¼, ¼, ¼) and 0.01 eV of Gaussian smearing. The meta-GGA r²SCAN and the screened hybrid HSE06 each relaxed all the atoms, at a fixed lattice. Each cell is a periodic stack of 200 to 350 atoms or so, and a charge's images are corrected for in a model of layered dielectrics. Each charge has the lowest form that a search found near that site with the charge kept at the defect. Where a level lies outside the stack's gap, one of its charges is only metastable, and may lie several eV over a form that gives its carrier to the bands. A layer's band edges are calculated apart, in the same functional on a k-mesh, and lined up by the potential at its inner atoms. They are the bulk material's, and lack a thin layer's confinement, though a monolayer's are those of the lone sheet. A crystal's have r²SCAN's shift from spin–orbit coupling, which nothing else has, and a glass's lie in the tails of its bands. Against 10 measured levels of dangling bonds at Si and SiC under SiO₂, HSE06 was 0.58 eV off on average (28% of the gap). That failed our check, as it did no better between like cases than predicting no change. On Si its +1/0 levels were on average 0.31 eV too low (28%), and its 0/−1 levels 0.13 eV too high (12%). On SiC those of a C adatom over a second-layer C, which may not be the measured centre, were 2.01 eV too high (62%). On the hollow site, which was tried afterwards, its +1/0 level was 0.43 eV too low (13%), and its 0/−1 level 0.92 eV too high (28%). Against 46 measured levels of main-group defects in bulk crystals, placed in the middle of such stacks' channels, HSE06 gave a value for 43, and was 0.13 eV off on average (7% of the gap). That missed our marks, but beat predicting no change between like cases. Against 24 measured levels of transition metals placed likewise, HSE06 was 0.18 eV off on average (13% of the gap). That passed our check. Against 9 measured levels in insulators, which are less surely assigned, HSE06 gave a value for 7, and was 0.54 eV off on average (8% of the insulator's calculated gap), mostly too low. That missed our marks, but beat predicting no change between like cases. Against 36 measured valence offsets at insulators, HSE06 was 0.73 eV off on average (36% of their size), mostly too low. That missed our marks, but beat predicting no change between like cases. HSE06's isotropic hyperfine couplings were a median of 22% from 9 measured ones. That missed our marks, but beat predicting no change between like cases. On Al₂O₃ on GaN(0001): The disorder of so small a cell leaves a built-in field of about 0.9 V/nm in the film, in HSE06, which shifts its levels with depth. The Al₂O₃ has partly ordered, following the crystal, with its O in five planes, so it is no true glass, though its band edges are taken as the glass's."], "members": [{"member": "6.1 Å into the GaN from interface 1, the Ga face, (0001), of GaN under Al₂O₃ (at Ga79, which was bonded to four N)", "note": "In HSE06 these two charges are never the lowest together. In HSE06's charge +4, +3 and +2 a neighbouring N has moved into the vacant site and left its own, which makes another defect. So a level between such a charge and another joins two different defects. In charge +4 the atoms ended in different forms in HSE06 and r²SCAN, so part of their difference is one of structure. A cell of twice the area moves HSE06's energy of charge −3 by +0.19 eV, so the values aren't converged to better than that.", "HSE06": 0.96, "HISS": 0.41, "TASK": -0.12, "r²SCAN": -0.04}, {"member": "3.4 Å into the GaN from interface 1, the Ga face, (0001), of GaN under Al₂O₃ (at Ga110, which was bonded to four N)", "note": "In HSE06 these two charges are never the lowest together. In HSE06's charge +4, +3, +2 and +1 a neighbouring N has moved into the vacant site and left its own, which makes another defect. So a level between such a charge and another joins two different defects. In HSE06 these atoms have left their sites in the clean stack, by up to 2.1 Å: in charge +4, +3 and +2, O151 and O225; in charge +1, N125, O151 and O225. The energies and levels of such a charge include that rearrangement. In charge +1 the atoms ended in different forms in HSE06 and r²SCAN, so part of their difference is one of structure. In HSE06's charge +4, +3, +2 and +1 the stack has rebonded well beyond the defect, and an atom over 5 Å away has moved by over 1 Å. Its energy and levels include that rearrangement. ", "HSE06": 2.85, "HISS": 3.31, "TASK": 2.32, "r²SCAN": 2.22}, {"member": "0.8 Å into the GaN from interface 1, the Ga face, (0001), of GaN under Al₂O₃ (at Ga139, which was bonded to three N and one O)", "note": "In HSE06 these two charges are never the lowest together. In HSE06's charge +4, +3, +2 and +1 a neighbouring N has moved into the vacant site and left its own, which makes another defect. So a level between such a charge and another joins two different defects. In HSE06 these atoms have left their sites in the clean stack, by up to 2.8 Å: in charge +4, O225; in charge +3, +2 and +1, O151 and O225. The energies and levels of such a charge include that rearrangement. In charge −3 the atoms ended in different forms in HSE06 and r²SCAN, so part of their difference is one of structure. In HSE06's charge −2 and −3 the stack has rebonded well beyond the defect, and an atom over 5 Å away has moved by over 1 Å. Its energy and levels include that rearrangement. A cell of twice the area moves HSE06's energy of charge +4 by +0.16 eV, +3 by +0.21 eV and +2 by +0.17 eV, so the values aren't converged to better than that. In a cell of twice the area, charge +1 relaxed to other bonds, which is part of its change there.", "HSE06": 1.86, "HISS": 2.08, "TASK": 1.27, "r²SCAN": 1.37}], "agreement": {"margin": 0.05, "HISS against HSE06": {"on_each_member's_sign": {"agree": 3, "disagree": 0}, "on_each_pair's_order": {"agree": 3, "disagree": 0}, "mean_difference": 0.0433, "mean_absolute_difference_as_percent_of_the_mean_size": 21.7, "mean_absolute_difference_in_changes_between_members_as_percent_of_their_mean_size": 53.4}, "TASK against HSE06": {"on_each_member's_sign": {"agree": 2, "disagree": 1}, "on_each_pair's_order": {"agree": 3, "disagree": 0}, "mean_difference": -0.733, "mean_absolute_difference_as_percent_of_the_mean_size": 38.8, "mean_absolute_difference_in_changes_between_members_as_percent_of_their_mean_size": 29.1}, "r²SCAN against HSE06": {"on_each_member's_sign": {"agree": 2, "disagree": 0, "too_close_to_tell": 1}, "on_each_pair's_order": {"agree": 3, "disagree": 0}, "mean_difference": -0.707, "mean_absolute_difference_as_percent_of_the_mean_size": 37.4, "mean_absolute_difference_in_changes_between_members_as_percent_of_their_mean_size": 27.0}}}, {"quantity": "the level +1/0, in eV over the valence edge of GaN", "methods_and_checks": ["Plane-wave PAW DFT, with waves that fade out about a cutoff of 510 eV and end at 561, the one k-point (¼, ¼, ¼) and 0.01 eV of Gaussian smearing. The meta-GGA r²SCAN and the screened hybrid HSE06 each relaxed all the atoms, at a fixed lattice. Each cell is a periodic stack of 200 to 350 atoms or so, and a charge's images are corrected for in a model of layered dielectrics. Each charge has the lowest form that a search found near that site with the charge kept at the defect. Where a level lies outside the stack's gap, one of its charges is only metastable, and may lie several eV over a form that gives its carrier to the bands. A layer's band edges are calculated apart, in the same functional on a k-mesh, and lined up by the potential at its inner atoms. They are the bulk material's, and lack a thin layer's confinement, though a monolayer's are those of the lone sheet. A crystal's have r²SCAN's shift from spin–orbit coupling, which nothing else has, and a glass's lie in the tails of its bands. Against 10 measured levels of dangling bonds at Si and SiC under SiO₂, HSE06 was 0.58 eV off on average (28% of the gap). That failed our check, as it did no better between like cases than predicting no change. On Si its +1/0 levels were on average 0.31 eV too low (28%), and its 0/−1 levels 0.13 eV too high (12%). On SiC those of a C adatom over a second-layer C, which may not be the measured centre, were 2.01 eV too high (62%). On the hollow site, which was tried afterwards, its +1/0 level was 0.43 eV too low (13%), and its 0/−1 level 0.92 eV too high (28%). Against 46 measured levels of main-group defects in bulk crystals, placed in the middle of such stacks' channels, HSE06 gave a value for 43, and was 0.13 eV off on average (7% of the gap). That missed our marks, but beat predicting no change between like cases. Against 24 measured levels of transition metals placed likewise, HSE06 was 0.18 eV off on average (13% of the gap). That passed our check. Against 9 measured levels in insulators, which are less surely assigned, HSE06 gave a value for 7, and was 0.54 eV off on average (8% of the insulator's calculated gap), mostly too low. That missed our marks, but beat predicting no change between like cases. Against 36 measured valence offsets at insulators, HSE06 was 0.73 eV off on average (36% of their size), mostly too low. That missed our marks, but beat predicting no change between like cases. HSE06's isotropic hyperfine couplings were a median of 22% from 9 measured ones. That missed our marks, but beat predicting no change between like cases. On Al₂O₃ on GaN(0001): The disorder of so small a cell leaves a built-in field of about 0.9 V/nm in the film, in HSE06, which shifts its levels with depth. The Al₂O₃ has partly ordered, following the crystal, with its O in five planes, so it is no true glass, though its band edges are taken as the glass's."], "members": [{"member": "6.1 Å into the GaN from interface 1, the Ga face, (0001), of GaN under Al₂O₃ (at Ga79, which was bonded to four N)", "note": "In HSE06 these two charges are never the lowest together. In HSE06's charge +4, +3 and +2 a neighbouring N has moved into the vacant site and left its own, which makes another defect. So a level between such a charge and another joins two different defects. In charge +4 the atoms ended in different forms in HSE06 and r²SCAN, so part of their difference is one of structure. A cell of twice the area moves HSE06's energy of charge −3 by +0.19 eV, so the values aren't converged to better than that.", "HSE06": 0.72, "HISS": 1.3, "TASK": 0.04, "r²SCAN": 0.06}, {"member": "3.4 Å into the GaN from interface 1, the Ga face, (0001), of GaN under Al₂O₃ (at Ga110, which was bonded to four N)", "note": "In HSE06 these two charges are never the lowest together. In HSE06's charge +4, +3, +2 and +1 a neighbouring N has moved into the vacant site and left its own, which makes another defect. So a level between such a charge and another joins two different defects. In HSE06 these atoms have left their sites in the clean stack, by up to 2.1 Å: in charge +4, +3 and +2, O151 and O225; in charge +1, N125, O151 and O225. The energies and levels of such a charge include that rearrangement. In charge +1 the atoms ended in different forms in HSE06 and r²SCAN, so part of their difference is one of structure. In HSE06's charge +4, +3, +2 and +1 the stack has rebonded well beyond the defect, and an atom over 5 Å away has moved by over 1 Å. Its energy and levels include that rearrangement. ", "HSE06": 1.21, "HISS": 1.12, "TASK": 0.31, "r²SCAN": 0.2}, {"member": "0.8 Å into the GaN from interface 1, the Ga face, (0001), of GaN under Al₂O₃ (at Ga139, which was bonded to three N and one O)", "note": "In HSE06 these two charges are never the lowest together. In HSE06's charge +4, +3, +2 and +1 a neighbouring N has moved into the vacant site and left its own, which makes another defect. So a level between such a charge and another joins two different defects. In HSE06 these atoms have left their sites in the clean stack, by up to 2.8 Å: in charge +4, O225; in charge +3, +2 and +1, O151 and O225. The energies and levels of such a charge include that rearrangement. In charge −3 the atoms ended in different forms in HSE06 and r²SCAN, so part of their difference is one of structure. In HSE06's charge −2 and −3 the stack has rebonded well beyond the defect, and an atom over 5 Å away has moved by over 1 Å. Its energy and levels include that rearrangement. A cell of twice the area moves HSE06's energy of charge +4 by +0.16 eV, +3 by +0.21 eV and +2 by +0.17 eV, so the values aren't converged to better than that. In a cell of twice the area, charge +1 relaxed to other bonds, which is part of its change there.", "HSE06": 1.92, "HISS": 2.08, "TASK": 1.49, "r²SCAN": 1.06}], "agreement": {"margin": 0.05, "HISS against HSE06": {"on_each_member's_sign": {"agree": 3, "disagree": 0}, "on_each_pair's_order": {"agree": 2, "disagree": 1}, "mean_difference": 0.217, "mean_absolute_difference_as_percent_of_the_mean_size": 21.6, "mean_absolute_difference_in_changes_between_members_as_percent_of_their_mean_size": 55.8}, "TASK against HSE06": {"on_each_member's_sign": {"agree": 2, "disagree": 0, "too_close_to_tell": 1}, "on_each_pair's_order": {"agree": 3, "disagree": 0}, "mean_difference": -0.67, "mean_absolute_difference_as_percent_of_the_mean_size": 52.2, "mean_absolute_difference_in_changes_between_members_as_percent_of_their_mean_size": 39.2}, "r²SCAN against HSE06": {"on_each_member's_sign": {"agree": 3, "disagree": 0}, "on_each_pair's_order": {"agree": 3, "disagree": 0}, "mean_difference": -0.843, "mean_absolute_difference_as_percent_of_the_mean_size": 65.7, "mean_absolute_difference_in_changes_between_members_as_percent_of_their_mean_size": 29.2}}}, {"quantity": "the level 0/−1, in eV over the valence edge of GaN", "methods_and_checks": ["Plane-wave PAW DFT, with waves that fade out about a cutoff of 510 eV and end at 561, the one k-point (¼, ¼, ¼) and 0.01 eV of Gaussian smearing. The meta-GGA r²SCAN and the screened hybrid HSE06 each relaxed all the atoms, at a fixed lattice. Each cell is a periodic stack of 200 to 350 atoms or so, and a charge's images are corrected for in a model of layered dielectrics. Each charge has the lowest form that a search found near that site with the charge kept at the defect. Where a level lies outside the stack's gap, one of its charges is only metastable, and may lie several eV over a form that gives its carrier to the bands. A layer's band edges are calculated apart, in the same functional on a k-mesh, and lined up by the potential at its inner atoms. They are the bulk material's, and lack a thin layer's confinement, though a monolayer's are those of the lone sheet. A crystal's have r²SCAN's shift from spin–orbit coupling, which nothing else has, and a glass's lie in the tails of its bands. Against 10 measured levels of dangling bonds at Si and SiC under SiO₂, HSE06 was 0.58 eV off on average (28% of the gap). That failed our check, as it did no better between like cases than predicting no change. On Si its +1/0 levels were on average 0.31 eV too low (28%), and its 0/−1 levels 0.13 eV too high (12%). On SiC those of a C adatom over a second-layer C, which may not be the measured centre, were 2.01 eV too high (62%). On the hollow site, which was tried afterwards, its +1/0 level was 0.43 eV too low (13%), and its 0/−1 level 0.92 eV too high (28%). Against 46 measured levels of main-group defects in bulk crystals, placed in the middle of such stacks' channels, HSE06 gave a value for 43, and was 0.13 eV off on average (7% of the gap). That missed our marks, but beat predicting no change between like cases. Against 24 measured levels of transition metals placed likewise, HSE06 was 0.18 eV off on average (13% of the gap). That passed our check. Against 9 measured levels in insulators, which are less surely assigned, HSE06 gave a value for 7, and was 0.54 eV off on average (8% of the insulator's calculated gap), mostly too low. That missed our marks, but beat predicting no change between like cases. Against 36 measured valence offsets at insulators, HSE06 was 0.73 eV off on average (36% of their size), mostly too low. That missed our marks, but beat predicting no change between like cases. HSE06's isotropic hyperfine couplings were a median of 22% from 9 measured ones. That missed our marks, but beat predicting no change between like cases. On Al₂O₃ on GaN(0001): The disorder of so small a cell leaves a built-in field of about 0.9 V/nm in the film, in HSE06, which shifts its levels with depth. The Al₂O₃ has partly ordered, following the crystal, with its O in five planes, so it is no true glass, though its band edges are taken as the glass's."], "members": [{"member": "6.1 Å into the GaN from interface 1, the Ga face, (0001), of GaN under Al₂O₃ (at Ga79, which was bonded to four N)", "note": "In HSE06's charge +4, +3 and +2 a neighbouring N has moved into the vacant site and left its own, which makes another defect. So a level between such a charge and another joins two different defects. In charge +4 the atoms ended in different forms in HSE06 and r²SCAN, so part of their difference is one of structure. A cell of twice the area moves HSE06's energy of charge −3 by +0.19 eV, so the values aren't converged to better than that.", "HSE06": 1.41, "HISS": 1.79, "TASK": 0.91, "r²SCAN": 0.96}, {"member": "3.4 Å into the GaN from interface 1, the Ga face, (0001), of GaN under Al₂O₃ (at Ga110, which was bonded to four N)", "note": "In HSE06 these two charges are never the lowest together. In HSE06's charge +4, +3, +2 and +1 a neighbouring N has moved into the vacant site and left its own, which makes another defect. So a level between such a charge and another joins two different defects. In HSE06 these atoms have left their sites in the clean stack, by up to 2.1 Å: in charge +4, +3 and +2, O151 and O225; in charge +1, N125, O151 and O225. The energies and levels of such a charge include that rearrangement. In charge +1 the atoms ended in different forms in HSE06 and r²SCAN, so part of their difference is one of structure. In HSE06's charge +4, +3, +2 and +1 the stack has rebonded well beyond the defect, and an atom over 5 Å away has moved by over 1 Å. Its energy and levels include that rearrangement. ", "HSE06": 1.58, "HISS": 2.05, "TASK": 1.01, "r²SCAN": 1.09}, {"member": "0.8 Å into the GaN from interface 1, the Ga face, (0001), of GaN under Al₂O₃ (at Ga139, which was bonded to three N and one O)", "note": "In HSE06 these two charges are never the lowest together. In HSE06's charge +4, +3, +2 and +1 a neighbouring N has moved into the vacant site and left its own, which makes another defect. So a level between such a charge and another joins two different defects. In HSE06 these atoms have left their sites in the clean stack, by up to 2.8 Å: in charge +4, O225; in charge +3, +2 and +1, O151 and O225. The energies and levels of such a charge include that rearrangement. In charge −3 the atoms ended in different forms in HSE06 and r²SCAN, so part of their difference is one of structure. In HSE06's charge −2 and −3 the stack has rebonded well beyond the defect, and an atom over 5 Å away has moved by over 1 Å. Its energy and levels include that rearrangement. A cell of twice the area moves HSE06's energy of charge +4 by +0.16 eV, +3 by +0.21 eV and +2 by +0.17 eV, so the values aren't converged to better than that. In a cell of twice the area, charge +1 relaxed to other bonds, which is part of its change there.", "HSE06": 1.16, "HISS": 1.68, "TASK": 0.58, "r²SCAN": 0.59}], "agreement": {"margin": 0.05, "HISS against HSE06": {"on_each_member's_sign": {"agree": 3, "disagree": 0}, "on_each_pair's_order": {"agree": 3, "disagree": 0}, "mean_difference": 0.457, "mean_absolute_difference_as_percent_of_the_mean_size": 33.0, "mean_absolute_difference_in_changes_between_members_as_percent_of_their_mean_size": 33.3}, "TASK against HSE06": {"on_each_member's_sign": {"agree": 3, "disagree": 0}, "on_each_pair's_order": {"agree": 3, "disagree": 0}, "mean_difference": -0.55, "mean_absolute_difference_as_percent_of_the_mean_size": 39.8, "mean_absolute_difference_in_changes_between_members_as_percent_of_their_mean_size": 19.0}, "r²SCAN against HSE06": {"on_each_member's_sign": {"agree": 3, "disagree": 0}, "on_each_pair's_order": {"agree": 3, "disagree": 0}, "mean_difference": -0.503, "mean_absolute_difference_as_percent_of_the_mean_size": 36.4, "mean_absolute_difference_in_changes_between_members_as_percent_of_their_mean_size": 28.6}}}, {"quantity": "the level −1/−2, in eV over the valence edge of GaN", "methods_and_checks": ["Plane-wave PAW DFT, with waves that fade out about a cutoff of 510 eV and end at 561, the one k-point (¼, ¼, ¼) and 0.01 eV of Gaussian smearing. The meta-GGA r²SCAN and the screened hybrid HSE06 each relaxed all the atoms, at a fixed lattice. Each cell is a periodic stack of 200 to 350 atoms or so, and a charge's images are corrected for in a model of layered dielectrics. Each charge has the lowest form that a search found near that site with the charge kept at the defect. Where a level lies outside the stack's gap, one of its charges is only metastable, and may lie several eV over a form that gives its carrier to the bands. A layer's band edges are calculated apart, in the same functional on a k-mesh, and lined up by the potential at its inner atoms. They are the bulk material's, and lack a thin layer's confinement, though a monolayer's are those of the lone sheet. A crystal's have r²SCAN's shift from spin–orbit coupling, which nothing else has, and a glass's lie in the tails of its bands. Against 10 measured levels of dangling bonds at Si and SiC under SiO₂, HSE06 was 0.58 eV off on average (28% of the gap). That failed our check, as it did no better between like cases than predicting no change. On Si its +1/0 levels were on average 0.31 eV too low (28%), and its 0/−1 levels 0.13 eV too high (12%). On SiC those of a C adatom over a second-layer C, which may not be the measured centre, were 2.01 eV too high (62%). On the hollow site, which was tried afterwards, its +1/0 level was 0.43 eV too low (13%), and its 0/−1 level 0.92 eV too high (28%). Against 46 measured levels of main-group defects in bulk crystals, placed in the middle of such stacks' channels, HSE06 gave a value for 43, and was 0.13 eV off on average (7% of the gap). That missed our marks, but beat predicting no change between like cases. Against 24 measured levels of transition metals placed likewise, HSE06 was 0.18 eV off on average (13% of the gap). That passed our check. Against 9 measured levels in insulators, which are less surely assigned, HSE06 gave a value for 7, and was 0.54 eV off on average (8% of the insulator's calculated gap), mostly too low. That missed our marks, but beat predicting no change between like cases. Against 36 measured valence offsets at insulators, HSE06 was 0.73 eV off on average (36% of their size), mostly too low. That missed our marks, but beat predicting no change between like cases. HSE06's isotropic hyperfine couplings were a median of 22% from 9 measured ones. That missed our marks, but beat predicting no change between like cases. On Al₂O₃ on GaN(0001): The disorder of so small a cell leaves a built-in field of about 0.9 V/nm in the film, in HSE06, which shifts its levels with depth. The Al₂O₃ has partly ordered, following the crystal, with its O in five planes, so it is no true glass, though its band edges are taken as the glass's."], "members": [{"member": "6.1 Å into the GaN from interface 1, the Ga face, (0001), of GaN under Al₂O₃ (at Ga79, which was bonded to four N)", "note": "In HSE06's charge +4, +3 and +2 a neighbouring N has moved into the vacant site and left its own, which makes another defect. So a level between such a charge and another joins two different defects. In charge +4 the atoms ended in different forms in HSE06 and r²SCAN, so part of their difference is one of structure. A cell of twice the area moves HSE06's energy of charge −3 by +0.19 eV, so the values aren't converged to better than that.", "HSE06": 1.82, "HISS": 2.27, "TASK": 1.3, "r²SCAN": 1.33}, {"member": "3.4 Å into the GaN from interface 1, the Ga face, (0001), of GaN under Al₂O₃ (at Ga110, which was bonded to four N)", "note": "In HSE06 these two charges are never the lowest together. In HSE06's charge +4, +3, +2 and +1 a neighbouring N has moved into the vacant site and left its own, which makes another defect. So a level between such a charge and another joins two different defects. In HSE06 these atoms have left their sites in the clean stack, by up to 2.1 Å: in charge +4, +3 and +2, O151 and O225; in charge +1, N125, O151 and O225. The energies and levels of such a charge include that rearrangement. In charge +1 the atoms ended in different forms in HSE06 and r²SCAN, so part of their difference is one of structure. In HSE06's charge +4, +3, +2 and +1 the stack has rebonded well beyond the defect, and an atom over 5 Å away has moved by over 1 Å. Its energy and levels include that rearrangement. ", "HSE06": 1.83, "HISS": 2.28, "TASK": 1.32, "r²SCAN": 1.33}, {"member": "0.8 Å into the GaN from interface 1, the Ga face, (0001), of GaN under Al₂O₃ (at Ga139, which was bonded to three N and one O)", "note": "In HSE06's charge +4, +3, +2 and +1 a neighbouring N has moved into the vacant site and left its own, which makes another defect. So a level between such a charge and another joins two different defects. In HSE06 these atoms have left their sites in the clean stack, by up to 2.8 Å: in charge +4, O225; in charge +3, +2 and +1, O151 and O225. The energies and levels of such a charge include that rearrangement. In charge −3 the atoms ended in different forms in HSE06 and r²SCAN, so part of their difference is one of structure. In HSE06's charge −2 and −3 the stack has rebonded well beyond the defect, and an atom over 5 Å away has moved by over 1 Å. Its energy and levels include that rearrangement. A cell of twice the area moves HSE06's energy of charge +4 by +0.16 eV, +3 by +0.21 eV and +2 by +0.17 eV, so the values aren't converged to better than that. In a cell of twice the area, charge +1 relaxed to other bonds, which is part of its change there.", "HSE06": 1.8, "HISS": 2.27, "TASK": 1.5, "r²SCAN": 1.35}], "agreement": {"margin": 0.05, "HISS against HSE06": {"on_each_member's_sign": {"agree": 3, "disagree": 0}, "on_each_pair's_order": {"agree": 0, "disagree": 0, "too_close_to_tell": 3}, "mean_difference": 0.457, "mean_absolute_difference_as_percent_of_the_mean_size": 25.1, "mean_absolute_difference_in_changes_between_members_as_percent_of_their_mean_size": null}, "TASK against HSE06": {"on_each_member's_sign": {"agree": 3, "disagree": 0}, "on_each_pair's_order": {"agree": 0, "disagree": 0, "too_close_to_tell": 3}, "mean_difference": -0.443, "mean_absolute_difference_as_percent_of_the_mean_size": 24.4, "mean_absolute_difference_in_changes_between_members_as_percent_of_their_mean_size": null}, "r²SCAN against HSE06": {"on_each_member's_sign": {"agree": 3, "disagree": 0}, "on_each_pair's_order": {"agree": 0, "disagree": 0, "too_close_to_tell": 3}, "mean_difference": -0.48, "mean_absolute_difference_as_percent_of_the_mean_size": 26.4, "mean_absolute_difference_in_changes_between_members_as_percent_of_their_mean_size": null}}}, {"quantity": "the level −2/−3, in eV over the valence edge of GaN", "methods_and_checks": ["Plane-wave PAW DFT, with waves that fade out about a cutoff of 510 eV and end at 561, the one k-point (¼, ¼, ¼) and 0.01 eV of Gaussian smearing. The meta-GGA r²SCAN and the screened hybrid HSE06 each relaxed all the atoms, at a fixed lattice. Each cell is a periodic stack of 200 to 350 atoms or so, and a charge's images are corrected for in a model of layered dielectrics. Each charge has the lowest form that a search found near that site with the charge kept at the defect. Where a level lies outside the stack's gap, one of its charges is only metastable, and may lie several eV over a form that gives its carrier to the bands. A layer's band edges are calculated apart, in the same functional on a k-mesh, and lined up by the potential at its inner atoms. They are the bulk material's, and lack a thin layer's confinement, though a monolayer's are those of the lone sheet. A crystal's have r²SCAN's shift from spin–orbit coupling, which nothing else has, and a glass's lie in the tails of its bands. Against 10 measured levels of dangling bonds at Si and SiC under SiO₂, HSE06 was 0.58 eV off on average (28% of the gap). That failed our check, as it did no better between like cases than predicting no change. On Si its +1/0 levels were on average 0.31 eV too low (28%), and its 0/−1 levels 0.13 eV too high (12%). On SiC those of a C adatom over a second-layer C, which may not be the measured centre, were 2.01 eV too high (62%). On the hollow site, which was tried afterwards, its +1/0 level was 0.43 eV too low (13%), and its 0/−1 level 0.92 eV too high (28%). Against 46 measured levels of main-group defects in bulk crystals, placed in the middle of such stacks' channels, HSE06 gave a value for 43, and was 0.13 eV off on average (7% of the gap). That missed our marks, but beat predicting no change between like cases. Against 24 measured levels of transition metals placed likewise, HSE06 was 0.18 eV off on average (13% of the gap). That passed our check. Against 9 measured levels in insulators, which are less surely assigned, HSE06 gave a value for 7, and was 0.54 eV off on average (8% of the insulator's calculated gap), mostly too low. That missed our marks, but beat predicting no change between like cases. Against 36 measured valence offsets at insulators, HSE06 was 0.73 eV off on average (36% of their size), mostly too low. That missed our marks, but beat predicting no change between like cases. HSE06's isotropic hyperfine couplings were a median of 22% from 9 measured ones. That missed our marks, but beat predicting no change between like cases. On Al₂O₃ on GaN(0001): The disorder of so small a cell leaves a built-in field of about 0.9 V/nm in the film, in HSE06, which shifts its levels with depth. The Al₂O₃ has partly ordered, following the crystal, with its O in five planes, so it is no true glass, though its band edges are taken as the glass's."], "members": [{"member": "6.1 Å into the GaN from interface 1, the Ga face, (0001), of GaN under Al₂O₃ (at Ga79, which was bonded to four N)", "note": "In HSE06's charge +4, +3 and +2 a neighbouring N has moved into the vacant site and left its own, which makes another defect. So a level between such a charge and another joins two different defects. In charge +4 the atoms ended in different forms in HSE06 and r²SCAN, so part of their difference is one of structure. A cell of twice the area moves HSE06's energy of charge −3 by +0.19 eV, so the values aren't converged to better than that.", "HSE06": 2.03, "HISS": 2.41, "TASK": 1.72, "r²SCAN": 1.64}, {"member": "3.4 Å into the GaN from interface 1, the Ga face, (0001), of GaN under Al₂O₃ (at Ga110, which was bonded to four N)", "note": "In HSE06's charge +4, +3, +2 and +1 a neighbouring N has moved into the vacant site and left its own, which makes another defect. So a level between such a charge and another joins two different defects. In HSE06 these atoms have left their sites in the clean stack, by up to 2.1 Å: in charge +4, +3 and +2, O151 and O225; in charge +1, N125, O151 and O225. The energies and levels of such a charge include that rearrangement. In charge +1 the atoms ended in different forms in HSE06 and r²SCAN, so part of their difference is one of structure. In HSE06's charge +4, +3, +2 and +1 the stack has rebonded well beyond the defect, and an atom over 5 Å away has moved by over 1 Å. Its energy and levels include that rearrangement. ", "HSE06": 1.87, "HISS": 2.32, "TASK": 1.4, "r²SCAN": 1.47}, {"member": "0.8 Å into the GaN from interface 1, the Ga face, (0001), of GaN under Al₂O₃ (at Ga139, which was bonded to three N and one O)", "note": "In HSE06's charge +4, +3, +2 and +1 a neighbouring N has moved into the vacant site and left its own, which makes another defect. So a level between such a charge and another joins two different defects. In HSE06 these atoms have left their sites in the clean stack, by up to 2.8 Å: in charge +4, O225; in charge +3, +2 and +1, O151 and O225. The energies and levels of such a charge include that rearrangement. In charge −3 the atoms ended in different forms in HSE06 and r²SCAN, so part of their difference is one of structure. In HSE06's charge −2 and −3 the stack has rebonded well beyond the defect, and an atom over 5 Å away has moved by over 1 Å. Its energy and levels include that rearrangement. A cell of twice the area moves HSE06's energy of charge +4 by +0.16 eV, +3 by +0.21 eV and +2 by +0.17 eV, so the values aren't converged to better than that. In a cell of twice the area, charge +1 relaxed to other bonds, which is part of its change there.", "HSE06": 2.36, "HISS": 2.89, "TASK": 1.76, "r²SCAN": 1.83}], "agreement": {"margin": 0.05, "HISS against HSE06": {"on_each_member's_sign": {"agree": 3, "disagree": 0}, "on_each_pair's_order": {"agree": 3, "disagree": 0}, "mean_difference": 0.453, "mean_absolute_difference_as_percent_of_the_mean_size": 21.7, "mean_absolute_difference_in_changes_between_members_as_percent_of_their_mean_size": 30.6}, "TASK against HSE06": {"on_each_member's_sign": {"agree": 3, "disagree": 0}, "on_each_pair's_order": {"agree": 2, "disagree": 0, "too_close_to_tell": 1}, "mean_difference": -0.46, "mean_absolute_difference_as_percent_of_the_mean_size": 22.0, "mean_absolute_difference_in_changes_between_members_as_percent_of_their_mean_size": 59.2}, "r²SCAN against HSE06": {"on_each_member's_sign": {"agree": 3, "disagree": 0}, "on_each_pair's_order": {"agree": 3, "disagree": 0}, "mean_difference": -0.44, "mean_absolute_difference_as_percent_of_the_mean_size": 21.1, "mean_absolute_difference_in_changes_between_members_as_percent_of_their_mean_size": 28.6}}}, {"quantity": "the formation energy of charge +4, in eV, with atoms exchanged with their elements and the Fermi level at the valence edge of GaN", "methods_and_checks": ["Plane-wave PAW DFT, with waves that fade out about a cutoff of 510 eV and end at 561, the one k-point (¼, ¼, ¼) and 0.01 eV of Gaussian smearing. The meta-GGA r²SCAN and the screened hybrid HSE06 each relaxed all the atoms, at a fixed lattice. Each cell is a periodic stack of 200 to 350 atoms or so, and a charge's images are corrected for in a model of layered dielectrics. Each charge has the lowest form that a search found near that site with the charge kept at the defect. Where a level lies outside the stack's gap, one of its charges is only metastable, and may lie several eV over a form that gives its carrier to the bands. A layer's band edges are calculated apart, in the same functional on a k-mesh, and lined up by the potential at its inner atoms. They are the bulk material's, and lack a thin layer's confinement, though a monolayer's are those of the lone sheet. A crystal's have r²SCAN's shift from spin–orbit coupling, which nothing else has, and a glass's lie in the tails of its bands. Against 10 measured levels of dangling bonds at Si and SiC under SiO₂, HSE06 was 0.58 eV off on average (28% of the gap). That failed our check, as it did no better between like cases than predicting no change. On Si its +1/0 levels were on average 0.31 eV too low (28%), and its 0/−1 levels 0.13 eV too high (12%). On SiC those of a C adatom over a second-layer C, which may not be the measured centre, were 2.01 eV too high (62%). On the hollow site, which was tried afterwards, its +1/0 level was 0.43 eV too low (13%), and its 0/−1 level 0.92 eV too high (28%). Against 46 measured levels of main-group defects in bulk crystals, placed in the middle of such stacks' channels, HSE06 gave a value for 43, and was 0.13 eV off on average (7% of the gap). That missed our marks, but beat predicting no change between like cases. Against 24 measured levels of transition metals placed likewise, HSE06 was 0.18 eV off on average (13% of the gap). That passed our check. Against 9 measured levels in insulators, which are less surely assigned, HSE06 gave a value for 7, and was 0.54 eV off on average (8% of the insulator's calculated gap), mostly too low. That missed our marks, but beat predicting no change between like cases. Against 36 measured valence offsets at insulators, HSE06 was 0.73 eV off on average (36% of their size), mostly too low. That missed our marks, but beat predicting no change between like cases. HSE06's isotropic hyperfine couplings were a median of 22% from 9 measured ones. That missed our marks, but beat predicting no change between like cases. On Al₂O₃ on GaN(0001): The disorder of so small a cell leaves a built-in field of about 0.9 V/nm in the film, in HSE06, which shifts its levels with depth. The Al₂O₃ has partly ordered, following the crystal, with its O in five planes, so it is no true glass, though its band edges are taken as the glass's."], "members": [{"member": "6.1 Å into the GaN from interface 1, the Ga face, (0001), of GaN under Al₂O₃ (at Ga79, which was bonded to four N)", "note": "In HSE06's charge +4, +3 and +2 a neighbouring N has moved into the vacant site and left its own, which makes another defect. So a level between such a charge and another joins two different defects. In charge +4 the atoms ended in different forms in HSE06 and r²SCAN, so part of their difference is one of structure. A cell of twice the area moves HSE06's energy of charge −3 by +0.19 eV, so the values aren't converged to better than that.", "HSE06": 5.21, "HISS": 4.56, "r²SCAN": 7.57}, {"member": "3.4 Å into the GaN from interface 1, the Ga face, (0001), of GaN under Al₂O₃ (at Ga110, which was bonded to four N)", "note": "In HSE06's charge +4, +3, +2 and +1 a neighbouring N has moved into the vacant site and left its own, which makes another defect. So a level between such a charge and another joins two different defects. In HSE06 these atoms have left their sites in the clean stack, by up to 2.1 Å: in charge +4, +3 and +2, O151 and O225; in charge +1, N125, O151 and O225. The energies and levels of such a charge include that rearrangement. In charge +1 the atoms ended in different forms in HSE06 and r²SCAN, so part of their difference is one of structure. In HSE06's charge +4, +3, +2 and +1 the stack has rebonded well beyond the defect, and an atom over 5 Å away has moved by over 1 Å. Its energy and levels include that rearrangement. ", "HSE06": 2.44, "HISS": 1.56, "r²SCAN": 4.69}, {"member": "0.8 Å into the GaN from interface 1, the Ga face, (0001), of GaN under Al₂O₃ (at Ga139, which was bonded to three N and one O)", "note": "In HSE06's charge +4, +3, +2 and +1 a neighbouring N has moved into the vacant site and left its own, which makes another defect. So a level between such a charge and another joins two different defects. In HSE06 these atoms have left their sites in the clean stack, by up to 2.8 Å: in charge +4, O225; in charge +3, +2 and +1, O151 and O225. The energies and levels of such a charge include that rearrangement. In charge −3 the atoms ended in different forms in HSE06 and r²SCAN, so part of their difference is one of structure. In HSE06's charge −2 and −3 the stack has rebonded well beyond the defect, and an atom over 5 Å away has moved by over 1 Å. Its energy and levels include that rearrangement. A cell of twice the area moves HSE06's energy of charge +4 by +0.16 eV, +3 by +0.21 eV and +2 by +0.17 eV, so the values aren't converged to better than that. In a cell of twice the area, charge +1 relaxed to other bonds, which is part of its change there.", "HSE06": 2.06, "HISS": 0.73, "r²SCAN": 4.41}], "agreement": {"margin": 0.05, "all methods": {"on_each_member's_sign": {"agree": 3, "disagree": 0}, "on_each_pair's_order": {"agree": 3, "disagree": 0}}, "HISS against HSE06": {"on_each_member's_sign": {"agree": 3, "disagree": 0}, "on_each_pair's_order": {"agree": 3, "disagree": 0}, "mean_difference": -0.953, "mean_absolute_difference_as_percent_of_the_mean_size": 29.5, "mean_absolute_difference_in_changes_between_members_as_percent_of_their_mean_size": 21.6}, "r²SCAN against HSE06": {"on_each_member's_sign": {"agree": 3, "disagree": 0}, "on_each_pair's_order": {"agree": 3, "disagree": 0}, "mean_difference": 2.32, "mean_absolute_difference_as_percent_of_the_mean_size": 71.7, "mean_absolute_difference_in_changes_between_members_as_percent_of_their_mean_size": 3.5}}}, {"quantity": "the formation energy of charge +3, in eV, with atoms exchanged with their elements and the Fermi level at the valence edge of GaN", "methods_and_checks": ["Plane-wave PAW DFT, with waves that fade out about a cutoff of 510 eV and end at 561, the one k-point (¼, ¼, ¼) and 0.01 eV of Gaussian smearing. The meta-GGA r²SCAN and the screened hybrid HSE06 each relaxed all the atoms, at a fixed lattice. Each cell is a periodic stack of 200 to 350 atoms or so, and a charge's images are corrected for in a model of layered dielectrics. Each charge has the lowest form that a search found near that site with the charge kept at the defect. Where a level lies outside the stack's gap, one of its charges is only metastable, and may lie several eV over a form that gives its carrier to the bands. A layer's band edges are calculated apart, in the same functional on a k-mesh, and lined up by the potential at its inner atoms. They are the bulk material's, and lack a thin layer's confinement, though a monolayer's are those of the lone sheet. A crystal's have r²SCAN's shift from spin–orbit coupling, which nothing else has, and a glass's lie in the tails of its bands. Against 10 measured levels of dangling bonds at Si and SiC under SiO₂, HSE06 was 0.58 eV off on average (28% of the gap). That failed our check, as it did no better between like cases than predicting no change. On Si its +1/0 levels were on average 0.31 eV too low (28%), and its 0/−1 levels 0.13 eV too high (12%). On SiC those of a C adatom over a second-layer C, which may not be the measured centre, were 2.01 eV too high (62%). On the hollow site, which was tried afterwards, its +1/0 level was 0.43 eV too low (13%), and its 0/−1 level 0.92 eV too high (28%). Against 46 measured levels of main-group defects in bulk crystals, placed in the middle of such stacks' channels, HSE06 gave a value for 43, and was 0.13 eV off on average (7% of the gap). That missed our marks, but beat predicting no change between like cases. Against 24 measured levels of transition metals placed likewise, HSE06 was 0.18 eV off on average (13% of the gap). That passed our check. Against 9 measured levels in insulators, which are less surely assigned, HSE06 gave a value for 7, and was 0.54 eV off on average (8% of the insulator's calculated gap), mostly too low. That missed our marks, but beat predicting no change between like cases. Against 36 measured valence offsets at insulators, HSE06 was 0.73 eV off on average (36% of their size), mostly too low. That missed our marks, but beat predicting no change between like cases. HSE06's isotropic hyperfine couplings were a median of 22% from 9 measured ones. That missed our marks, but beat predicting no change between like cases. On Al₂O₃ on GaN(0001): The disorder of so small a cell leaves a built-in field of about 0.9 V/nm in the film, in HSE06, which shifts its levels with depth. The Al₂O₃ has partly ordered, following the crystal, with its O in five planes, so it is no true glass, though its band edges are taken as the glass's."], "members": [{"member": "6.1 Å into the GaN from interface 1, the Ga face, (0001), of GaN under Al₂O₃ (at Ga79, which was bonded to four N)", "note": "In HSE06's charge +4, +3 and +2 a neighbouring N has moved into the vacant site and left its own, which makes another defect. So a level between such a charge and another joins two different defects. In charge +4 the atoms ended in different forms in HSE06 and r²SCAN, so part of their difference is one of structure. A cell of twice the area moves HSE06's energy of charge −3 by +0.19 eV, so the values aren't converged to better than that.", "HSE06": 5.3, "HISS": 4.87, "r²SCAN": 7.11}, {"member": "3.4 Å into the GaN from interface 1, the Ga face, (0001), of GaN under Al₂O₃ (at Ga110, which was bonded to four N)", "note": "In HSE06's charge +4, +3, +2 and +1 a neighbouring N has moved into the vacant site and left its own, which makes another defect. So a level between such a charge and another joins two different defects. In HSE06 these atoms have left their sites in the clean stack, by up to 2.1 Å: in charge +4, +3 and +2, O151 and O225; in charge +1, N125, O151 and O225. The energies and levels of such a charge include that rearrangement. In charge +1 the atoms ended in different forms in HSE06 and r²SCAN, so part of their difference is one of structure. In HSE06's charge +4, +3, +2 and +1 the stack has rebonded well beyond the defect, and an atom over 5 Å away has moved by over 1 Å. Its energy and levels include that rearrangement. ", "HSE06": 2.54, "HISS": 2.1, "r²SCAN": 4.29}, {"member": "0.8 Å into the GaN from interface 1, the Ga face, (0001), of GaN under Al₂O₃ (at Ga139, which was bonded to three N and one O)", "note": "In HSE06's charge +4, +3, +2 and +1 a neighbouring N has moved into the vacant site and left its own, which makes another defect. So a level between such a charge and another joins two different defects. In HSE06 these atoms have left their sites in the clean stack, by up to 2.8 Å: in charge +4, O225; in charge +3, +2 and +1, O151 and O225. The energies and levels of such a charge include that rearrangement. In charge −3 the atoms ended in different forms in HSE06 and r²SCAN, so part of their difference is one of structure. In HSE06's charge −2 and −3 the stack has rebonded well beyond the defect, and an atom over 5 Å away has moved by over 1 Å. Its energy and levels include that rearrangement. A cell of twice the area moves HSE06's energy of charge +4 by +0.16 eV, +3 by +0.21 eV and +2 by +0.17 eV, so the values aren't converged to better than that. In a cell of twice the area, charge +1 relaxed to other bonds, which is part of its change there.", "HSE06": 2.14, "HISS": 1.34, "r²SCAN": 3.92}], "agreement": {"margin": 0.05, "all methods": {"on_each_member's_sign": {"agree": 3, "disagree": 0}, "on_each_pair's_order": {"agree": 3, "disagree": 0}}, "HISS against HSE06": {"on_each_member's_sign": {"agree": 3, "disagree": 0}, "on_each_pair's_order": {"agree": 3, "disagree": 0}, "mean_difference": -0.557, "mean_absolute_difference_as_percent_of_the_mean_size": 16.7, "mean_absolute_difference_in_changes_between_members_as_percent_of_their_mean_size": 11.7}, "r²SCAN against HSE06": {"on_each_member's_sign": {"agree": 3, "disagree": 0}, "on_each_pair's_order": {"agree": 3, "disagree": 0}, "mean_difference": 1.78, "mean_absolute_difference_as_percent_of_the_mean_size": 53.5, "mean_absolute_difference_in_changes_between_members_as_percent_of_their_mean_size": 1.9}}}, {"quantity": "the formation energy of charge +2, in eV, with atoms exchanged with their elements and the Fermi level at the valence edge of GaN", "methods_and_checks": ["Plane-wave PAW DFT, with waves that fade out about a cutoff of 510 eV and end at 561, the one k-point (¼, ¼, ¼) and 0.01 eV of Gaussian smearing. The meta-GGA r²SCAN and the screened hybrid HSE06 each relaxed all the atoms, at a fixed lattice. Each cell is a periodic stack of 200 to 350 atoms or so, and a charge's images are corrected for in a model of layered dielectrics. Each charge has the lowest form that a search found near that site with the charge kept at the defect. Where a level lies outside the stack's gap, one of its charges is only metastable, and may lie several eV over a form that gives its carrier to the bands. A layer's band edges are calculated apart, in the same functional on a k-mesh, and lined up by the potential at its inner atoms. They are the bulk material's, and lack a thin layer's confinement, though a monolayer's are those of the lone sheet. A crystal's have r²SCAN's shift from spin–orbit coupling, which nothing else has, and a glass's lie in the tails of its bands. Against 10 measured levels of dangling bonds at Si and SiC under SiO₂, HSE06 was 0.58 eV off on average (28% of the gap). That failed our check, as it did no better between like cases than predicting no change. On Si its +1/0 levels were on average 0.31 eV too low (28%), and its 0/−1 levels 0.13 eV too high (12%). On SiC those of a C adatom over a second-layer C, which may not be the measured centre, were 2.01 eV too high (62%). On the hollow site, which was tried afterwards, its +1/0 level was 0.43 eV too low (13%), and its 0/−1 level 0.92 eV too high (28%). Against 46 measured levels of main-group defects in bulk crystals, placed in the middle of such stacks' channels, HSE06 gave a value for 43, and was 0.13 eV off on average (7% of the gap). That missed our marks, but beat predicting no change between like cases. Against 24 measured levels of transition metals placed likewise, HSE06 was 0.18 eV off on average (13% of the gap). That passed our check. Against 9 measured levels in insulators, which are less surely assigned, HSE06 gave a value for 7, and was 0.54 eV off on average (8% of the insulator's calculated gap), mostly too low. That missed our marks, but beat predicting no change between like cases. Against 36 measured valence offsets at insulators, HSE06 was 0.73 eV off on average (36% of their size), mostly too low. That missed our marks, but beat predicting no change between like cases. HSE06's isotropic hyperfine couplings were a median of 22% from 9 measured ones. That missed our marks, but beat predicting no change between like cases. On Al₂O₃ on GaN(0001): The disorder of so small a cell leaves a built-in field of about 0.9 V/nm in the film, in HSE06, which shifts its levels with depth. The Al₂O₃ has partly ordered, following the crystal, with its O in five planes, so it is no true glass, though its band edges are taken as the glass's."], "members": [{"member": "6.1 Å into the GaN from interface 1, the Ga face, (0001), of GaN under Al₂O₃ (at Ga79, which was bonded to four N)", "note": "In HSE06's charge +4, +3 and +2 a neighbouring N has moved into the vacant site and left its own, which makes another defect. So a level between such a charge and another joins two different defects. In charge +4 the atoms ended in different forms in HSE06 and r²SCAN, so part of their difference is one of structure. A cell of twice the area moves HSE06's energy of charge −3 by +0.19 eV, so the values aren't converged to better than that.", "HSE06": 6.22, "HISS": 6.37, "r²SCAN": 7.48}, {"member": "3.4 Å into the GaN from interface 1, the Ga face, (0001), of GaN under Al₂O₃ (at Ga110, which was bonded to four N)", "note": "In HSE06's charge +4, +3, +2 and +1 a neighbouring N has moved into the vacant site and left its own, which makes another defect. So a level between such a charge and another joins two different defects. In HSE06 these atoms have left their sites in the clean stack, by up to 2.1 Å: in charge +4, +3 and +2, O151 and O225; in charge +1, N125, O151 and O225. The energies and levels of such a charge include that rearrangement. In charge +1 the atoms ended in different forms in HSE06 and r²SCAN, so part of their difference is one of structure. In HSE06's charge +4, +3, +2 and +1 the stack has rebonded well beyond the defect, and an atom over 5 Å away has moved by over 1 Å. Its energy and levels include that rearrangement. ", "HSE06": 3.7, "HISS": 3.43, "r²SCAN": 4.98}, {"member": "0.8 Å into the GaN from interface 1, the Ga face, (0001), of GaN under Al₂O₃ (at Ga139, which was bonded to three N and one O)", "note": "In HSE06's charge +4, +3, +2 and +1 a neighbouring N has moved into the vacant site and left its own, which makes another defect. So a level between such a charge and another joins two different defects. In HSE06 these atoms have left their sites in the clean stack, by up to 2.8 Å: in charge +4, O225; in charge +3, +2 and +1, O151 and O225. The energies and levels of such a charge include that rearrangement. In charge −3 the atoms ended in different forms in HSE06 and r²SCAN, so part of their difference is one of structure. In HSE06's charge −2 and −3 the stack has rebonded well beyond the defect, and an atom over 5 Å away has moved by over 1 Å. Its energy and levels include that rearrangement. A cell of twice the area moves HSE06's energy of charge +4 by +0.16 eV, +3 by +0.21 eV and +2 by +0.17 eV, so the values aren't converged to better than that. In a cell of twice the area, charge +1 relaxed to other bonds, which is part of its change there.", "HSE06": 3.61, "HISS": 3.16, "r²SCAN": 4.8}], "agreement": {"margin": 0.05, "all methods": {"on_each_member's_sign": {"agree": 3, "disagree": 0}, "on_each_pair's_order": {"agree": 3, "disagree": 0}}, "HISS against HSE06": {"on_each_member's_sign": {"agree": 3, "disagree": 0}, "on_each_pair's_order": {"agree": 3, "disagree": 0}, "mean_difference": -0.19, "mean_absolute_difference_as_percent_of_the_mean_size": 6.4, "mean_absolute_difference_in_changes_between_members_as_percent_of_their_mean_size": 23.0}, "r²SCAN against HSE06": {"on_each_member's_sign": {"agree": 3, "disagree": 0}, "on_each_pair's_order": {"agree": 3, "disagree": 0}, "mean_difference": 1.24, "mean_absolute_difference_as_percent_of_the_mean_size": 27.6, "mean_absolute_difference_in_changes_between_members_as_percent_of_their_mean_size": 3.4}}}, {"quantity": "the formation energy of charge +1, in eV, with atoms exchanged with their elements and the Fermi level at the valence edge of GaN", "methods_and_checks": ["Plane-wave PAW DFT, with waves that fade out about a cutoff of 510 eV and end at 561, the one k-point (¼, ¼, ¼) and 0.01 eV of Gaussian smearing. The meta-GGA r²SCAN and the screened hybrid HSE06 each relaxed all the atoms, at a fixed lattice. Each cell is a periodic stack of 200 to 350 atoms or so, and a charge's images are corrected for in a model of layered dielectrics. Each charge has the lowest form that a search found near that site with the charge kept at the defect. Where a level lies outside the stack's gap, one of its charges is only metastable, and may lie several eV over a form that gives its carrier to the bands. A layer's band edges are calculated apart, in the same functional on a k-mesh, and lined up by the potential at its inner atoms. They are the bulk material's, and lack a thin layer's confinement, though a monolayer's are those of the lone sheet. A crystal's have r²SCAN's shift from spin–orbit coupling, which nothing else has, and a glass's lie in the tails of its bands. Against 10 measured levels of dangling bonds at Si and SiC under SiO₂, HSE06 was 0.58 eV off on average (28% of the gap). That failed our check, as it did no better between like cases than predicting no change. On Si its +1/0 levels were on average 0.31 eV too low (28%), and its 0/−1 levels 0.13 eV too high (12%). On SiC those of a C adatom over a second-layer C, which may not be the measured centre, were 2.01 eV too high (62%). On the hollow site, which was tried afterwards, its +1/0 level was 0.43 eV too low (13%), and its 0/−1 level 0.92 eV too high (28%). Against 46 measured levels of main-group defects in bulk crystals, placed in the middle of such stacks' channels, HSE06 gave a value for 43, and was 0.13 eV off on average (7% of the gap). That missed our marks, but beat predicting no change between like cases. Against 24 measured levels of transition metals placed likewise, HSE06 was 0.18 eV off on average (13% of the gap). That passed our check. Against 9 measured levels in insulators, which are less surely assigned, HSE06 gave a value for 7, and was 0.54 eV off on average (8% of the insulator's calculated gap), mostly too low. That missed our marks, but beat predicting no change between like cases. Against 36 measured valence offsets at insulators, HSE06 was 0.73 eV off on average (36% of their size), mostly too low. That missed our marks, but beat predicting no change between like cases. HSE06's isotropic hyperfine couplings were a median of 22% from 9 measured ones. That missed our marks, but beat predicting no change between like cases. On Al₂O₃ on GaN(0001): The disorder of so small a cell leaves a built-in field of about 0.9 V/nm in the film, in HSE06, which shifts its levels with depth. The Al₂O₃ has partly ordered, following the crystal, with its O in five planes, so it is no true glass, though its band edges are taken as the glass's."], "members": [{"member": "6.1 Å into the GaN from interface 1, the Ga face, (0001), of GaN under Al₂O₃ (at Ga79, which was bonded to four N)", "note": "In HSE06's charge +4, +3 and +2 a neighbouring N has moved into the vacant site and left its own, which makes another defect. So a level between such a charge and another joins two different defects. In charge +4 the atoms ended in different forms in HSE06 and r²SCAN, so part of their difference is one of structure. A cell of twice the area moves HSE06's energy of charge −3 by +0.19 eV, so the values aren't converged to better than that.", "HSE06": 7.19, "HISS": 6.77, "r²SCAN": 7.44}, {"member": "3.4 Å into the GaN from interface 1, the Ga face, (0001), of GaN under Al₂O₃ (at Ga110, which was bonded to four N)", "note": "In HSE06's charge +4, +3, +2 and +1 a neighbouring N has moved into the vacant site and left its own, which makes another defect. So a level between such a charge and another joins two different defects. In HSE06 these atoms have left their sites in the clean stack, by up to 2.1 Å: in charge +4, +3 and +2, O151 and O225; in charge +1, N125, O151 and O225. The energies and levels of such a charge include that rearrangement. In charge +1 the atoms ended in different forms in HSE06 and r²SCAN, so part of their difference is one of structure. In HSE06's charge +4, +3, +2 and +1 the stack has rebonded well beyond the defect, and an atom over 5 Å away has moved by over 1 Å. Its energy and levels include that rearrangement. ", "HSE06": 6.55, "HISS": 6.74, "r²SCAN": 7.2}, {"member": "0.8 Å into the GaN from interface 1, the Ga face, (0001), of GaN under Al₂O₃ (at Ga139, which was bonded to three N and one O)", "note": "In HSE06's charge +4, +3, +2 and +1 a neighbouring N has moved into the vacant site and left its own, which makes another defect. So a level between such a charge and another joins two different defects. In HSE06 these atoms have left their sites in the clean stack, by up to 2.8 Å: in charge +4, O225; in charge +3, +2 and +1, O151 and O225. The energies and levels of such a charge include that rearrangement. In charge −3 the atoms ended in different forms in HSE06 and r²SCAN, so part of their difference is one of structure. In HSE06's charge −2 and −3 the stack has rebonded well beyond the defect, and an atom over 5 Å away has moved by over 1 Å. Its energy and levels include that rearrangement. A cell of twice the area moves HSE06's energy of charge +4 by +0.16 eV, +3 by +0.21 eV and +2 by +0.17 eV, so the values aren't converged to better than that. In a cell of twice the area, charge +1 relaxed to other bonds, which is part of its change there.", "HSE06": 5.47, "HISS": 5.24, "r²SCAN": 6.17}], "agreement": {"margin": 0.05, "all methods": {"on_each_member's_sign": {"agree": 3, "disagree": 0}, "on_each_pair's_order": {"agree": 2, "disagree": 0, "too_close_to_tell": 1}}, "HISS against HSE06": {"on_each_member's_sign": {"agree": 3, "disagree": 0}, "on_each_pair's_order": {"agree": 2, "disagree": 0, "too_close_to_tell": 1}, "mean_difference": -0.153, "mean_absolute_difference_as_percent_of_the_mean_size": 4.4, "mean_absolute_difference_in_changes_between_members_as_percent_of_their_mean_size": 35.5}, "r²SCAN against HSE06": {"on_each_member's_sign": {"agree": 3, "disagree": 0}, "on_each_pair's_order": {"agree": 3, "disagree": 0}, "mean_difference": 0.533, "mean_absolute_difference_as_percent_of_the_mean_size": 8.3, "mean_absolute_difference_in_changes_between_members_as_percent_of_their_mean_size": 26.2}}}, {"quantity": "the formation energy of charge 0, in eV, with atoms exchanged with their elements", "methods_and_checks": ["Plane-wave PAW DFT, with waves that fade out about a cutoff of 510 eV and end at 561, the one k-point (¼, ¼, ¼) and 0.01 eV of Gaussian smearing. The meta-GGA r²SCAN and the screened hybrid HSE06 each relaxed all the atoms, at a fixed lattice. Each cell is a periodic stack of 200 to 350 atoms or so, and a charge's images are corrected for in a model of layered dielectrics. Each charge has the lowest form that a search found near that site with the charge kept at the defect. Where a level lies outside the stack's gap, one of its charges is only metastable, and may lie several eV over a form that gives its carrier to the bands. A layer's band edges are calculated apart, in the same functional on a k-mesh, and lined up by the potential at its inner atoms. They are the bulk material's, and lack a thin layer's confinement, though a monolayer's are those of the lone sheet. A crystal's have r²SCAN's shift from spin–orbit coupling, which nothing else has, and a glass's lie in the tails of its bands. Against 10 measured levels of dangling bonds at Si and SiC under SiO₂, HSE06 was 0.58 eV off on average (28% of the gap). That failed our check, as it did no better between like cases than predicting no change. On Si its +1/0 levels were on average 0.31 eV too low (28%), and its 0/−1 levels 0.13 eV too high (12%). On SiC those of a C adatom over a second-layer C, which may not be the measured centre, were 2.01 eV too high (62%). On the hollow site, which was tried afterwards, its +1/0 level was 0.43 eV too low (13%), and its 0/−1 level 0.92 eV too high (28%). Against 46 measured levels of main-group defects in bulk crystals, placed in the middle of such stacks' channels, HSE06 gave a value for 43, and was 0.13 eV off on average (7% of the gap). That missed our marks, but beat predicting no change between like cases. Against 24 measured levels of transition metals placed likewise, HSE06 was 0.18 eV off on average (13% of the gap). That passed our check. Against 9 measured levels in insulators, which are less surely assigned, HSE06 gave a value for 7, and was 0.54 eV off on average (8% of the insulator's calculated gap), mostly too low. That missed our marks, but beat predicting no change between like cases. Against 36 measured valence offsets at insulators, HSE06 was 0.73 eV off on average (36% of their size), mostly too low. That missed our marks, but beat predicting no change between like cases. HSE06's isotropic hyperfine couplings were a median of 22% from 9 measured ones. That missed our marks, but beat predicting no change between like cases. On Al₂O₃ on GaN(0001): The disorder of so small a cell leaves a built-in field of about 0.9 V/nm in the film, in HSE06, which shifts its levels with depth. The Al₂O₃ has partly ordered, following the crystal, with its O in five planes, so it is no true glass, though its band edges are taken as the glass's."], "members": [{"member": "6.1 Å into the GaN from interface 1, the Ga face, (0001), of GaN under Al₂O₃ (at Ga79, which was bonded to four N)", "note": "In HSE06's charge +4, +3 and +2 a neighbouring N has moved into the vacant site and left its own, which makes another defect. So a level between such a charge and another joins two different defects. In charge +4 the atoms ended in different forms in HSE06 and r²SCAN, so part of their difference is one of structure. A cell of twice the area moves HSE06's energy of charge −3 by +0.19 eV, so the values aren't converged to better than that.", "HSE06": 7.91, "HISS": 8.07, "r²SCAN": 7.5}, {"member": "3.4 Å into the GaN from interface 1, the Ga face, (0001), of GaN under Al₂O₃ (at Ga110, which was bonded to four N)", "note": "In HSE06's charge +4, +3, +2 and +1 a neighbouring N has moved into the vacant site and left its own, which makes another defect. So a level between such a charge and another joins two different defects. In HSE06 these atoms have left their sites in the clean stack, by up to 2.1 Å: in charge +4, +3 and +2, O151 and O225; in charge +1, N125, O151 and O225. The energies and levels of such a charge include that rearrangement. In charge +1 the atoms ended in different forms in HSE06 and r²SCAN, so part of their difference is one of structure. In HSE06's charge +4, +3, +2 and +1 the stack has rebonded well beyond the defect, and an atom over 5 Å away has moved by over 1 Å. Its energy and levels include that rearrangement. ", "HSE06": 7.77, "HISS": 7.86, "r²SCAN": 7.4}, {"member": "0.8 Å into the GaN from interface 1, the Ga face, (0001), of GaN under Al₂O₃ (at Ga139, which was bonded to three N and one O)", "note": "In HSE06's charge +4, +3, +2 and +1 a neighbouring N has moved into the vacant site and left its own, which makes another defect. So a level between such a charge and another joins two different defects. In HSE06 these atoms have left their sites in the clean stack, by up to 2.8 Å: in charge +4, O225; in charge +3, +2 and +1, O151 and O225. The energies and levels of such a charge include that rearrangement. In charge −3 the atoms ended in different forms in HSE06 and r²SCAN, so part of their difference is one of structure. In HSE06's charge −2 and −3 the stack has rebonded well beyond the defect, and an atom over 5 Å away has moved by over 1 Å. Its energy and levels include that rearrangement. A cell of twice the area moves HSE06's energy of charge +4 by +0.16 eV, +3 by +0.21 eV and +2 by +0.17 eV, so the values aren't converged to better than that. In a cell of twice the area, charge +1 relaxed to other bonds, which is part of its change there.", "HSE06": 7.39, "HISS": 7.32, "r²SCAN": 7.23}], "agreement": {"margin": 0.05, "all methods": {"on_each_member's_sign": {"agree": 3, "disagree": 0}, "on_each_pair's_order": {"agree": 3, "disagree": 0}}, "HISS against HSE06": {"on_each_member's_sign": {"agree": 3, "disagree": 0}, "on_each_pair's_order": {"agree": 3, "disagree": 0}, "mean_difference": 0.06, "mean_absolute_difference_as_percent_of_the_mean_size": 1.4, "mean_absolute_difference_in_changes_between_members_as_percent_of_their_mean_size": 44.2}, "r²SCAN against HSE06": {"on_each_member's_sign": {"agree": 3, "disagree": 0}, "on_each_pair's_order": {"agree": 3, "disagree": 0}, "mean_difference": -0.313, "mean_absolute_difference_as_percent_of_the_mean_size": 4.1, "mean_absolute_difference_in_changes_between_members_as_percent_of_their_mean_size": 48.1}}}, {"quantity": "the formation energy of charge −1, in eV, with atoms exchanged with their elements and the Fermi level at the valence edge of GaN", "methods_and_checks": ["Plane-wave PAW DFT, with waves that fade out about a cutoff of 510 eV and end at 561, the one k-point (¼, ¼, ¼) and 0.01 eV of Gaussian smearing. The meta-GGA r²SCAN and the screened hybrid HSE06 each relaxed all the atoms, at a fixed lattice. Each cell is a periodic stack of 200 to 350 atoms or so, and a charge's images are corrected for in a model of layered dielectrics. Each charge has the lowest form that a search found near that site with the charge kept at the defect. Where a level lies outside the stack's gap, one of its charges is only metastable, and may lie several eV over a form that gives its carrier to the bands. A layer's band edges are calculated apart, in the same functional on a k-mesh, and lined up by the potential at its inner atoms. They are the bulk material's, and lack a thin layer's confinement, though a monolayer's are those of the lone sheet. A crystal's have r²SCAN's shift from spin–orbit coupling, which nothing else has, and a glass's lie in the tails of its bands. Against 10 measured levels of dangling bonds at Si and SiC under SiO₂, HSE06 was 0.58 eV off on average (28% of the gap). That failed our check, as it did no better between like cases than predicting no change. On Si its +1/0 levels were on average 0.31 eV too low (28%), and its 0/−1 levels 0.13 eV too high (12%). On SiC those of a C adatom over a second-layer C, which may not be the measured centre, were 2.01 eV too high (62%). On the hollow site, which was tried afterwards, its +1/0 level was 0.43 eV too low (13%), and its 0/−1 level 0.92 eV too high (28%). Against 46 measured levels of main-group defects in bulk crystals, placed in the middle of such stacks' channels, HSE06 gave a value for 43, and was 0.13 eV off on average (7% of the gap). That missed our marks, but beat predicting no change between like cases. Against 24 measured levels of transition metals placed likewise, HSE06 was 0.18 eV off on average (13% of the gap). That passed our check. Against 9 measured levels in insulators, which are less surely assigned, HSE06 gave a value for 7, and was 0.54 eV off on average (8% of the insulator's calculated gap), mostly too low. That missed our marks, but beat predicting no change between like cases. Against 36 measured valence offsets at insulators, HSE06 was 0.73 eV off on average (36% of their size), mostly too low. That missed our marks, but beat predicting no change between like cases. HSE06's isotropic hyperfine couplings were a median of 22% from 9 measured ones. That missed our marks, but beat predicting no change between like cases. On Al₂O₃ on GaN(0001): The disorder of so small a cell leaves a built-in field of about 0.9 V/nm in the film, in HSE06, which shifts its levels with depth. The Al₂O₃ has partly ordered, following the crystal, with its O in five planes, so it is no true glass, though its band edges are taken as the glass's."], "members": [{"member": "6.1 Å into the GaN from interface 1, the Ga face, (0001), of GaN under Al₂O₃ (at Ga79, which was bonded to four N)", "note": "In HSE06's charge +4, +3 and +2 a neighbouring N has moved into the vacant site and left its own, which makes another defect. So a level between such a charge and another joins two different defects. In charge +4 the atoms ended in different forms in HSE06 and r²SCAN, so part of their difference is one of structure. A cell of twice the area moves HSE06's energy of charge −3 by +0.19 eV, so the values aren't converged to better than that.", "HSE06": 9.31, "HISS": 9.86, "r²SCAN": 8.46}, {"member": "3.4 Å into the GaN from interface 1, the Ga face, (0001), of GaN under Al₂O₃ (at Ga110, which was bonded to four N)", "note": "In HSE06's charge +4, +3, +2 and +1 a neighbouring N has moved into the vacant site and left its own, which makes another defect. So a level between such a charge and another joins two different defects. In HSE06 these atoms have left their sites in the clean stack, by up to 2.1 Å: in charge +4, +3 and +2, O151 and O225; in charge +1, N125, O151 and O225. The energies and levels of such a charge include that rearrangement. In charge +1 the atoms ended in different forms in HSE06 and r²SCAN, so part of their difference is one of structure. In HSE06's charge +4, +3, +2 and +1 the stack has rebonded well beyond the defect, and an atom over 5 Å away has moved by over 1 Å. Its energy and levels include that rearrangement. ", "HSE06": 9.34, "HISS": 9.9, "r²SCAN": 8.49}, {"member": "0.8 Å into the GaN from interface 1, the Ga face, (0001), of GaN under Al₂O₃ (at Ga139, which was bonded to three N and one O)", "note": "In HSE06's charge +4, +3, +2 and +1 a neighbouring N has moved into the vacant site and left its own, which makes another defect. So a level between such a charge and another joins two different defects. In HSE06 these atoms have left their sites in the clean stack, by up to 2.8 Å: in charge +4, O225; in charge +3, +2 and +1, O151 and O225. The energies and levels of such a charge include that rearrangement. In charge −3 the atoms ended in different forms in HSE06 and r²SCAN, so part of their difference is one of structure. In HSE06's charge −2 and −3 the stack has rebonded well beyond the defect, and an atom over 5 Å away has moved by over 1 Å. Its energy and levels include that rearrangement. A cell of twice the area moves HSE06's energy of charge +4 by +0.16 eV, +3 by +0.21 eV and +2 by +0.17 eV, so the values aren't converged to better than that. In a cell of twice the area, charge +1 relaxed to other bonds, which is part of its change there.", "HSE06": 8.56, "HISS": 9.0, "r²SCAN": 7.82}], "agreement": {"margin": 0.05, "all methods": {"on_each_member's_sign": {"agree": 3, "disagree": 0}, "on_each_pair's_order": {"agree": 2, "disagree": 0, "too_close_to_tell": 1}}, "HISS against HSE06": {"on_each_member's_sign": {"agree": 3, "disagree": 0}, "on_each_pair's_order": {"agree": 2, "disagree": 0, "too_close_to_tell": 1}, "mean_difference": 0.517, "mean_absolute_difference_as_percent_of_the_mean_size": 5.7, "mean_absolute_difference_in_changes_between_members_as_percent_of_their_mean_size": 15.4}, "r²SCAN against HSE06": {"on_each_member's_sign": {"agree": 3, "disagree": 0}, "on_each_pair's_order": {"agree": 2, "disagree": 0, "too_close_to_tell": 1}, "mean_difference": -0.813, "mean_absolute_difference_as_percent_of_the_mean_size": 9.0, "mean_absolute_difference_in_changes_between_members_as_percent_of_their_mean_size": 14.1}}}, {"quantity": "the formation energy of charge −2, in eV, with atoms exchanged with their elements and the Fermi level at the valence edge of GaN", "methods_and_checks": ["Plane-wave PAW DFT, with waves that fade out about a cutoff of 510 eV and end at 561, the one k-point (¼, ¼, ¼) and 0.01 eV of Gaussian smearing. The meta-GGA r²SCAN and the screened hybrid HSE06 each relaxed all the atoms, at a fixed lattice. Each cell is a periodic stack of 200 to 350 atoms or so, and a charge's images are corrected for in a model of layered dielectrics. Each charge has the lowest form that a search found near that site with the charge kept at the defect. Where a level lies outside the stack's gap, one of its charges is only metastable, and may lie several eV over a form that gives its carrier to the bands. A layer's band edges are calculated apart, in the same functional on a k-mesh, and lined up by the potential at its inner atoms. They are the bulk material's, and lack a thin layer's confinement, though a monolayer's are those of the lone sheet. A crystal's have r²SCAN's shift from spin–orbit coupling, which nothing else has, and a glass's lie in the tails of its bands. Against 10 measured levels of dangling bonds at Si and SiC under SiO₂, HSE06 was 0.58 eV off on average (28% of the gap). That failed our check, as it did no better between like cases than predicting no change. On Si its +1/0 levels were on average 0.31 eV too low (28%), and its 0/−1 levels 0.13 eV too high (12%). On SiC those of a C adatom over a second-layer C, which may not be the measured centre, were 2.01 eV too high (62%). On the hollow site, which was tried afterwards, its +1/0 level was 0.43 eV too low (13%), and its 0/−1 level 0.92 eV too high (28%). Against 46 measured levels of main-group defects in bulk crystals, placed in the middle of such stacks' channels, HSE06 gave a value for 43, and was 0.13 eV off on average (7% of the gap). That missed our marks, but beat predicting no change between like cases. Against 24 measured levels of transition metals placed likewise, HSE06 was 0.18 eV off on average (13% of the gap). That passed our check. Against 9 measured levels in insulators, which are less surely assigned, HSE06 gave a value for 7, and was 0.54 eV off on average (8% of the insulator's calculated gap), mostly too low. That missed our marks, but beat predicting no change between like cases. Against 36 measured valence offsets at insulators, HSE06 was 0.73 eV off on average (36% of their size), mostly too low. That missed our marks, but beat predicting no change between like cases. HSE06's isotropic hyperfine couplings were a median of 22% from 9 measured ones. That missed our marks, but beat predicting no change between like cases. On Al₂O₃ on GaN(0001): The disorder of so small a cell leaves a built-in field of about 0.9 V/nm in the film, in HSE06, which shifts its levels with depth. The Al₂O₃ has partly ordered, following the crystal, with its O in five planes, so it is no true glass, though its band edges are taken as the glass's."], "members": [{"member": "6.1 Å into the GaN from interface 1, the Ga face, (0001), of GaN under Al₂O₃ (at Ga79, which was bonded to four N)", "note": "In HSE06's charge +4, +3 and +2 a neighbouring N has moved into the vacant site and left its own, which makes another defect. So a level between such a charge and another joins two different defects. In charge +4 the atoms ended in different forms in HSE06 and r²SCAN, so part of their difference is one of structure. A cell of twice the area moves HSE06's energy of charge −3 by +0.19 eV, so the values aren't converged to better than that.", "HSE06": 11.13, "HISS": 12.13, "r²SCAN": 9.79}, {"member": "3.4 Å into the GaN from interface 1, the Ga face, (0001), of GaN under Al₂O₃ (at Ga110, which was bonded to four N)", "note": "In HSE06's charge +4, +3, +2 and +1 a neighbouring N has moved into the vacant site and left its own, which makes another defect. So a level between such a charge and another joins two different defects. In HSE06 these atoms have left their sites in the clean stack, by up to 2.1 Å: in charge +4, +3 and +2, O151 and O225; in charge +1, N125, O151 and O225. The energies and levels of such a charge include that rearrangement. In charge +1 the atoms ended in different forms in HSE06 and r²SCAN, so part of their difference is one of structure. In HSE06's charge +4, +3, +2 and +1 the stack has rebonded well beyond the defect, and an atom over 5 Å away has moved by over 1 Å. Its energy and levels include that rearrangement. ", "HSE06": 11.18, "HISS": 12.18, "r²SCAN": 9.82}, {"member": "0.8 Å into the GaN from interface 1, the Ga face, (0001), of GaN under Al₂O₃ (at Ga139, which was bonded to three N and one O)", "note": "In HSE06's charge +4, +3, +2 and +1 a neighbouring N has moved into the vacant site and left its own, which makes another defect. So a level between such a charge and another joins two different defects. In HSE06 these atoms have left their sites in the clean stack, by up to 2.8 Å: in charge +4, O225; in charge +3, +2 and +1, O151 and O225. The energies and levels of such a charge include that rearrangement. In charge −3 the atoms ended in different forms in HSE06 and r²SCAN, so part of their difference is one of structure. In HSE06's charge −2 and −3 the stack has rebonded well beyond the defect, and an atom over 5 Å away has moved by over 1 Å. Its energy and levels include that rearrangement. A cell of twice the area moves HSE06's energy of charge +4 by +0.16 eV, +3 by +0.21 eV and +2 by +0.17 eV, so the values aren't converged to better than that. In a cell of twice the area, charge +1 relaxed to other bonds, which is part of its change there.", "HSE06": 10.36, "HISS": 11.28, "r²SCAN": 9.17}], "agreement": {"margin": 0.05, "all methods": {"on_each_member's_sign": {"agree": 3, "disagree": 0}, "on_each_pair's_order": {"agree": 2, "disagree": 0, "too_close_to_tell": 1}}, "HISS against HSE06": {"on_each_member's_sign": {"agree": 3, "disagree": 0}, "on_each_pair's_order": {"agree": 2, "disagree": 0, "too_close_to_tell": 1}, "mean_difference": 0.973, "mean_absolute_difference_as_percent_of_the_mean_size": 8.9, "mean_absolute_difference_in_changes_between_members_as_percent_of_their_mean_size": 9.8}, "r²SCAN against HSE06": {"on_each_member's_sign": {"agree": 3, "disagree": 0}, "on_each_pair's_order": {"agree": 2, "disagree": 0, "too_close_to_tell": 1}, "mean_difference": -1.3, "mean_absolute_difference_as_percent_of_the_mean_size": 11.9, "mean_absolute_difference_in_changes_between_members_as_percent_of_their_mean_size": 20.7}}}, {"quantity": "the formation energy of charge −3, in eV, with atoms exchanged with their elements and the Fermi level at the valence edge of GaN", "methods_and_checks": ["Plane-wave PAW DFT, with waves that fade out about a cutoff of 510 eV and end at 561, the one k-point (¼, ¼, ¼) and 0.01 eV of Gaussian smearing. The meta-GGA r²SCAN and the screened hybrid HSE06 each relaxed all the atoms, at a fixed lattice. Each cell is a periodic stack of 200 to 350 atoms or so, and a charge's images are corrected for in a model of layered dielectrics. Each charge has the lowest form that a search found near that site with the charge kept at the defect. Where a level lies outside the stack's gap, one of its charges is only metastable, and may lie several eV over a form that gives its carrier to the bands. A layer's band edges are calculated apart, in the same functional on a k-mesh, and lined up by the potential at its inner atoms. They are the bulk material's, and lack a thin layer's confinement, though a monolayer's are those of the lone sheet. A crystal's have r²SCAN's shift from spin–orbit coupling, which nothing else has, and a glass's lie in the tails of its bands. Against 10 measured levels of dangling bonds at Si and SiC under SiO₂, HSE06 was 0.58 eV off on average (28% of the gap). That failed our check, as it did no better between like cases than predicting no change. On Si its +1/0 levels were on average 0.31 eV too low (28%), and its 0/−1 levels 0.13 eV too high (12%). On SiC those of a C adatom over a second-layer C, which may not be the measured centre, were 2.01 eV too high (62%). On the hollow site, which was tried afterwards, its +1/0 level was 0.43 eV too low (13%), and its 0/−1 level 0.92 eV too high (28%). Against 46 measured levels of main-group defects in bulk crystals, placed in the middle of such stacks' channels, HSE06 gave a value for 43, and was 0.13 eV off on average (7% of the gap). That missed our marks, but beat predicting no change between like cases. Against 24 measured levels of transition metals placed likewise, HSE06 was 0.18 eV off on average (13% of the gap). That passed our check. Against 9 measured levels in insulators, which are less surely assigned, HSE06 gave a value for 7, and was 0.54 eV off on average (8% of the insulator's calculated gap), mostly too low. That missed our marks, but beat predicting no change between like cases. Against 36 measured valence offsets at insulators, HSE06 was 0.73 eV off on average (36% of their size), mostly too low. That missed our marks, but beat predicting no change between like cases. HSE06's isotropic hyperfine couplings were a median of 22% from 9 measured ones. That missed our marks, but beat predicting no change between like cases. On Al₂O₃ on GaN(0001): The disorder of so small a cell leaves a built-in field of about 0.9 V/nm in the film, in HSE06, which shifts its levels with depth. The Al₂O₃ has partly ordered, following the crystal, with its O in five planes, so it is no true glass, though its band edges are taken as the glass's."], "members": [{"member": "6.1 Å into the GaN from interface 1, the Ga face, (0001), of GaN under Al₂O₃ (at Ga79, which was bonded to four N)", "note": "In HSE06's charge +4, +3 and +2 a neighbouring N has moved into the vacant site and left its own, which makes another defect. So a level between such a charge and another joins two different defects. In charge +4 the atoms ended in different forms in HSE06 and r²SCAN, so part of their difference is one of structure. A cell of twice the area moves HSE06's energy of charge −3 by +0.19 eV, so the values aren't converged to better than that.", "HSE06": 13.16, "HISS": 14.54, "r²SCAN": 11.44}, {"member": "3.4 Å into the GaN from interface 1, the Ga face, (0001), of GaN under Al₂O₃ (at Ga110, which was bonded to four N)", "note": "In HSE06's charge +4, +3, +2 and +1 a neighbouring N has moved into the vacant site and left its own, which makes another defect. So a level between such a charge and another joins two different defects. In HSE06 these atoms have left their sites in the clean stack, by up to 2.1 Å: in charge +4, +3 and +2, O151 and O225; in charge +1, N125, O151 and O225. The energies and levels of such a charge include that rearrangement. In charge +1 the atoms ended in different forms in HSE06 and r²SCAN, so part of their difference is one of structure. In HSE06's charge +4, +3, +2 and +1 the stack has rebonded well beyond the defect, and an atom over 5 Å away has moved by over 1 Å. Its energy and levels include that rearrangement. ", "HSE06": 13.05, "HISS": 14.5, "r²SCAN": 11.28}, {"member": "0.8 Å into the GaN from interface 1, the Ga face, (0001), of GaN under Al₂O₃ (at Ga139, which was bonded to three N and one O)", "note": "In HSE06's charge +4, +3, +2 and +1 a neighbouring N has moved into the vacant site and left its own, which makes another defect. So a level between such a charge and another joins two different defects. In HSE06 these atoms have left their sites in the clean stack, by up to 2.8 Å: in charge +4, O225; in charge +3, +2 and +1, O151 and O225. The energies and levels of such a charge include that rearrangement. In charge −3 the atoms ended in different forms in HSE06 and r²SCAN, so part of their difference is one of structure. In HSE06's charge −2 and −3 the stack has rebonded well beyond the defect, and an atom over 5 Å away has moved by over 1 Å. Its energy and levels include that rearrangement. A cell of twice the area moves HSE06's energy of charge +4 by +0.16 eV, +3 by +0.21 eV and +2 by +0.17 eV, so the values aren't converged to better than that. In a cell of twice the area, charge +1 relaxed to other bonds, which is part of its change there.", "HSE06": 12.72, "HISS": 14.16, "r²SCAN": 11.0}], "agreement": {"margin": 0.05, "all methods": {"on_each_member's_sign": {"agree": 3, "disagree": 0}, "on_each_pair's_order": {"agree": 2, "disagree": 0, "too_close_to_tell": 1}}, "HISS against HSE06": {"on_each_member's_sign": {"agree": 3, "disagree": 0}, "on_each_pair's_order": {"agree": 2, "disagree": 0, "too_close_to_tell": 1}, "mean_difference": 1.42, "mean_absolute_difference_as_percent_of_the_mean_size": 11.0, "mean_absolute_difference_in_changes_between_members_as_percent_of_their_mean_size": 15.9}, "r²SCAN against HSE06": {"on_each_member's_sign": {"agree": 3, "disagree": 0}, "on_each_pair's_order": {"agree": 3, "disagree": 0}, "mean_difference": -1.74, "mean_absolute_difference_as_percent_of_the_mean_size": 13.4, "mean_absolute_difference_in_changes_between_members_as_percent_of_their_mean_size": 11.4}}}, {"quantity": "the level +2/−1, in eV over the valence edge of GaN", "methods_and_checks": ["Plane-wave PAW DFT, with waves that fade out about a cutoff of 510 eV and end at 561, the one k-point (¼, ¼, ¼) and 0.01 eV of Gaussian smearing. The meta-GGA r²SCAN and the screened hybrid HSE06 each relaxed all the atoms, at a fixed lattice. Each cell is a periodic stack of 200 to 350 atoms or so, and a charge's images are corrected for in a model of layered dielectrics. Each charge has the lowest form that a search found near that site with the charge kept at the defect. Where a level lies outside the stack's gap, one of its charges is only metastable, and may lie several eV over a form that gives its carrier to the bands. A layer's band edges are calculated apart, in the same functional on a k-mesh, and lined up by the potential at its inner atoms. They are the bulk material's, and lack a thin layer's confinement, though a monolayer's are those of the lone sheet. A crystal's have r²SCAN's shift from spin–orbit coupling, which nothing else has, and a glass's lie in the tails of its bands. Against 10 measured levels of dangling bonds at Si and SiC under SiO₂, HSE06 was 0.58 eV off on average (28% of the gap). That failed our check, as it did no better between like cases than predicting no change. On Si its +1/0 levels were on average 0.31 eV too low (28%), and its 0/−1 levels 0.13 eV too high (12%). On SiC those of a C adatom over a second-layer C, which may not be the measured centre, were 2.01 eV too high (62%). On the hollow site, which was tried afterwards, its +1/0 level was 0.43 eV too low (13%), and its 0/−1 level 0.92 eV too high (28%). Against 46 measured levels of main-group defects in bulk crystals, placed in the middle of such stacks' channels, HSE06 gave a value for 43, and was 0.13 eV off on average (7% of the gap). That missed our marks, but beat predicting no change between like cases. Against 24 measured levels of transition metals placed likewise, HSE06 was 0.18 eV off on average (13% of the gap). That passed our check. Against 9 measured levels in insulators, which are less surely assigned, HSE06 gave a value for 7, and was 0.54 eV off on average (8% of the insulator's calculated gap), mostly too low. That missed our marks, but beat predicting no change between like cases. Against 36 measured valence offsets at insulators, HSE06 was 0.73 eV off on average (36% of their size), mostly too low. That missed our marks, but beat predicting no change between like cases. HSE06's isotropic hyperfine couplings were a median of 22% from 9 measured ones. That missed our marks, but beat predicting no change between like cases. On Al₂O₃ on GaN(0001): The disorder of so small a cell leaves a built-in field of about 0.9 V/nm in the film, in HSE06, which shifts its levels with depth. The Al₂O₃ has partly ordered, following the crystal, with its O in five planes, so it is no true glass, though its band edges are taken as the glass's."], "members": [{"member": "3.4 Å into the GaN from interface 1, the Ga face, (0001), of GaN under Al₂O₃ (at Ga110, which was bonded to four N)", "note": "In HSE06's charge +4, +3, +2 and +1 a neighbouring N has moved into the vacant site and left its own, which makes another defect. So a level between such a charge and another joins two different defects. In HSE06 these atoms have left their sites in the clean stack, by up to 2.1 Å: in charge +4, +3 and +2, O151 and O225; in charge +1, N125, O151 and O225. The energies and levels of such a charge include that rearrangement. In charge +1 the atoms ended in different forms in HSE06 and r²SCAN, so part of their difference is one of structure. In HSE06's charge +4, +3, +2 and +1 the stack has rebonded well beyond the defect, and an atom over 5 Å away has moved by over 1 Å. Its energy and levels include that rearrangement. ", "HSE06": 1.88, "HISS": 2.16, "TASK": 1.21, "r²SCAN": 1.17}, {"member": "0.8 Å into the GaN from interface 1, the Ga face, (0001), of GaN under Al₂O₃ (at Ga139, which was bonded to three N and one O)", "note": "In HSE06's charge +4, +3, +2 and +1 a neighbouring N has moved into the vacant site and left its own, which makes another defect. So a level between such a charge and another joins two different defects. In HSE06 these atoms have left their sites in the clean stack, by up to 2.8 Å: in charge +4, O225; in charge +3, +2 and +1, O151 and O225. The energies and levels of such a charge include that rearrangement. In charge −3 the atoms ended in different forms in HSE06 and r²SCAN, so part of their difference is one of structure. In HSE06's charge −2 and −3 the stack has rebonded well beyond the defect, and an atom over 5 Å away has moved by over 1 Å. Its energy and levels include that rearrangement. A cell of twice the area moves HSE06's energy of charge +4 by +0.16 eV, +3 by +0.21 eV and +2 by +0.17 eV, so the values aren't converged to better than that. In a cell of twice the area, charge +1 relaxed to other bonds, which is part of its change there.", "HSE06": 1.65, "HISS": 1.95, "TASK": 1.12, "r²SCAN": 1.01}], "agreement": {"margin": 0.05, "HISS against HSE06": {"on_each_member's_sign": {"agree": 2, "disagree": 0}, "on_each_pair's_order": {"agree": 1, "disagree": 0}, "mean_difference": 0.29, "mean_absolute_difference_as_percent_of_the_mean_size": 16.4, "mean_absolute_difference_in_changes_between_members_as_percent_of_their_mean_size": 8.7}, "TASK against HSE06": {"on_each_member's_sign": {"agree": 2, "disagree": 0}, "on_each_pair's_order": {"agree": 1, "disagree": 0}, "mean_difference": -0.6, "mean_absolute_difference_as_percent_of_the_mean_size": 34.0, "mean_absolute_difference_in_changes_between_members_as_percent_of_their_mean_size": 60.9}, "r²SCAN against HSE06": {"on_each_member's_sign": {"agree": 2, "disagree": 0}, "on_each_pair's_order": {"agree": 1, "disagree": 0}, "mean_difference": -0.675, "mean_absolute_difference_as_percent_of_the_mean_size": 38.2, "mean_absolute_difference_in_changes_between_members_as_percent_of_their_mean_size": 30.4}}}]}